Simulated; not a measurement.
{"series": "On fluorides and fluorinated surfaces, SiCl₂(CH₃)₂ hands one Cl to a metal atom, and leaves with one of the surface's halogen atoms", "what_changes": "the surface", "about": "These values are gathered from the members' own records, and the series may have further members that aren't given here. A pair of members is compared in the methods that have both. The methods disagree on it if two put it in opposite orders, each by more than any stated margin, and it's otherwise too close to tell if one is within that margin. Signs are counted likewise. A percentage is null where the mean size is within the margin. Agreement between methods doesn't show that they're right.", "quantities": [{"quantity": "the barrier from the lowest earlier minimum on the surface to the saddle, in eV", "methods_and_checks": [{"for": ["CaF₂(111)", "GaF₃(01-12) at its fivefold site", "GaF₃(01-12) at its sixfold site", "GaF₃(01-12) with one added GaF₃ unit", "GaN(0001), with three F for every four top Ga atoms", "HfF₄(-111)", "HfF₄(100)", "HfF₄(100) with one added HfF₄ unit", "InF₃(01-12)", "LaF₃(0001)", "LiF(100)", "MgF₂(110)", "ScF₃(100) at its fivefold site", "ScF₃(100) at its sixfold site", "SnF₄(001)", "YF₃(010)", "ZnF₂(110)", "ZnF₂(110) with one added ZnF₂ unit", "amorphous AlF₃", "amorphous AlOF", "amorphous Al₂O₃ with 7.2 F per nm²", "amorphous GaF₃", "amorphous HfF₄", "amorphous HfOF₂", "amorphous HfO₂ with 6.7 F per nm²", "amorphous ZrF₄", "fluorinated anatase TiO₂(101), with 10.3 F per nm²", "fluorinated bixbyite In₂O₃(111), with 3.4 F per nm²", "fluorinated bixbyite Y₂O₃(111), with 3.1 F per nm²", "fluorinated monoclinic HfO₂(-111), with 18.3 F per nm²", "fluorinated monoclinic ZrO₂(-111), with 18.0 F per nm²", "fluorinated wurtzite ZnO(10-10), with 11.9 F per nm²", "fluorinated α-Al₂O₃(0001), with 10.2 F per nm²", "fluorinated α-Al₂O₃(0001), with 15.3 F per nm²", "fluorinated β-Ga₂O₃(010), with 11.6 F per nm²", "α-AlF₃(01-12) at its fivefold site", "α-AlF₃(01-12) at its sixfold site", "α-AlF₃(01-12) with one added AlF₃ unit", "α-AlF₃(11-20)", "β-PbF₂(111)", "β-ZrF₄(-111)", "β-ZrF₄(100)", "β-ZrF₄(100) with one added ZrF₄ unit"], "about": "A model of a step in thermal atomic layer etching. Materials and reagents are varied systematically, so this pair needn't be a known or workable etch. A star marks what is bound to the surface. Each gas is the one written molecule, though some would condense or form dimers, as those of Al and Ga do strongly. Plane-wave PAW DFT on slabs in the DFT code, with no zero-point terms. A learned potential proposed the structures, r²SCAN+rVV10 converged them, and any other method is a single point on those. This sort missed our check against the temperatures at which chlorosilanes begin to exchange Cl for F on fluoride powders, which tests only an order. Over 14 cases, the path's highest point over the free reagent in r²SCAN+rVV10 put 16 of 22 like pairs (73%) in the measured order, where the mark was 75% and chance gives 50%. No other reagent or sort of surface was tested. Si(CH₃)₄, which doesn't react, lay above SiCl₄ on 5 of the 5 fluorides that have both values, where the mark was 5 of 6. No single step's measured barrier was found. RPBE has no dispersion term, so can put a state that dispersion binds, as it does a large adsorbed molecule, far too high. The methods' agreement is therefore also counted without it. A search with twice the effort and another seed led DFT to a highest saddle or a product over 0.1 eV lower in 8 of 28 repeated cases (by up to 1.19 eV), and to another sort of outcome in 3. On bare oxides alone, it found a lower one in 4 of 7. "}, {"for": ["amorphous SiO₂ with 4.1 F per nm²", "α-cristobalite SiO₂(101) with 4.9 F per nm²", "β-Si₃N₄(0001) with 6.0 F and 6.0 NH per nm²"], "about": "A model of a step in thermal atomic layer etching. Materials and reagents are varied systematically, so this pair needn't be a known or workable etch. A star marks what is bound to the surface. Each gas is the one written molecule, though some would condense or form dimers, as those of Al and Ga do strongly. Plane-wave PAW DFT on slabs in the DFT code, with no zero-point terms. A learned potential proposed the structures, r²SCAN+rVV10 converged them, and any other method is a single point on those. This sort missed our check against the temperatures at which chlorosilanes begin to exchange Cl for F on fluoride powders, which tests only an order. Over 14 cases, the path's highest point over the free reagent in r²SCAN+rVV10 put 16 of 22 like pairs (73%) in the measured order, where the mark was 75% and chance gives 50%. No other reagent or sort of surface was tested. Si(CH₃)₄, which doesn't react, lay above SiCl₄ on 5 of the 5 fluorides that have both values, where the mark was 5 of 6. No single step's measured barrier was found. RPBE has no dispersion term, so can put a state that dispersion binds, as it does a large adsorbed molecule, far too high. The methods' agreement is therefore also counted without it. A value “on a cluster” is a hybrid's on the slab, corrected to the named method on a cluster that is cut from it, and so isn't independent of that hybrid's. A search with twice the effort and another seed led DFT to a highest saddle or a product over 0.1 eV lower in 8 of 28 repeated cases (by up to 1.19 eV), and to another sort of outcome in 3. On bare oxides alone, it found a lower one in 4 of 7. "}], "members": [{"member": "CaF₂(111)", "note": "F* + SiCl₂(CH₃)₂ → Cl* + SiFCl(CH₃)₂. Si goes to a bridging F of the same Ca atom. Its own record lists a doubt.", "r²SCAN+rVV10": 0.46, "HSE06-D3(BJ)": 0.45, "rev-vdW-DF2": 0.55, "RPBE": 0.86, "ωB97M-V": 0.52}, {"member": "GaF₃(01-12) at its fivefold site", "note": "F* + SiCl₂(CH₃)₂ → Cl* + SiFCl(CH₃)₂. Si goes to a terminal F that isn't bonded to that Ga atom. Once the gas had left, the ligand moved to another atom.", "r²SCAN+rVV10": 0.45, "HSE06-D3(BJ)": 0.5, "rev-vdW-DF2": 0.48, "RPBE": 0.64, "ωB97M-V": 0.45}, {"member": "GaF₃(01-12) at its sixfold site", "note": "F* + SiCl₂(CH₃)₂ → Cl* + SiFCl(CH₃)₂. Si goes to a terminal F of the same Ga atom. Another pose relaxed to a reacted state, so there may be an easier way. DFT also followed a path whose top lies 0.62 eV lower. Its path's highest saddle is another motion's."}, {"member": "GaF₃(01-12) with one added GaF₃ unit", "note": "F* + SiCl₂(CH₃)₂ → Cl* + SiFCl(CH₃)₂. Si goes to a bridging F of the same Ga atom. The path starts with the metal atom's site already opened, whose barrier is unknown. No path was converged up to one of its minima, so a higher saddle may lie there. Its own record lists a doubt. It counts from the gas bound at another site.", "r²SCAN+rVV10": 1.26, "HSE06-D3(BJ)": 1.19, "rev-vdW-DF2": 1.12, "RPBE": 1.08, "ωB97M-V": 1.22}, {"member": "GaN(0001), with three F for every four top Ga atoms", "note": "F* + SiCl₂(CH₃)₂ → Cl* + SiFCl(CH₃)₂. Si goes to a bridging F that isn't bonded to that Ga atom. The path starts after a move of one of the surface's F, whose barrier is unknown. In r²SCAN+rVV10 this path's own products lie 0.2 eV above the saddle. Its own record lists a doubt.", "r²SCAN+rVV10": 0.44, "HSE06-D3(BJ)": 0.66, "rev-vdW-DF2": 0.33, "RPBE": 0.37, "ωB97M-V": 0.34}, {"member": "HfF₄(-111)", "note": "F* + SiCl₂(CH₃)₂ → Cl* + SiFCl(CH₃)₂. Si goes to a terminal F of the same Hf atom.", "r²SCAN+rVV10": 0.51, "HSE06-D3(BJ)": 0.54, "rev-vdW-DF2": 0.51, "RPBE": 0.59, "ωB97M-V": 0.49}, {"member": "HfF₄(100)", "note": "F* + SiCl₂(CH₃)₂ → Cl* + SiFCl(CH₃)₂. Si goes to a terminal F of the same Hf atom.", "r²SCAN+rVV10": 0.9, "HSE06-D3(BJ)": 0.9, "rev-vdW-DF2": 0.84, "RPBE": 0.82, "ωB97M-V": 0.91}, {"member": "HfF₄(100) with one added HfF₄ unit", "note": "F* + SiCl₂(CH₃)₂ → Cl* + SiFCl(CH₃)₂. Si goes to a terminal F of the same Hf atom. Its starting surface lies 0.1 eV above its lowest form. Its own record lists a doubt. It counts from the gas bound at another site.", "r²SCAN+rVV10": 0.87, "HSE06-D3(BJ)": 0.87, "rev-vdW-DF2": 0.76, "RPBE": 0.45, "ωB97M-V": 0.88}, {"member": "InF₃(01-12)", "note": "F* + SiCl₂(CH₃)₂ → Cl* + SiFCl(CH₃)₂. Si goes to a bridging F of the same In atom. The Si–F bond forms before the path's start. A rough scan in DFT found no higher saddle on the way into that adduct.", "r²SCAN+rVV10": 0.24, "HSE06-D3(BJ)": 0.19, "rev-vdW-DF2": 0.17, "RPBE": 0.26, "ωB97M-V": 0.24}, {"member": "LaF₃(0001)", "note": "F* + SiCl₂(CH₃)₂ → Cl* + SiFCl(CH₃)₂. Si goes to a bridging F that isn't bonded to that La atom. Its own record lists a doubt.", "r²SCAN+rVV10": 0.63, "HSE06-D3(BJ)": 0.65, "rev-vdW-DF2": 0.64, "RPBE": 0.89, "ωB97M-V": 0.61}, {"member": "LiF(100)", "note": "F* + SiCl₂(CH₃)₂ → Cl* + SiFCl(CH₃)₂. Si goes to a bridging F that isn't bonded to that Li atom. In r²SCAN+rVV10 this path's own products lie 1.0 eV above the saddle. Its path ends far above the lowest product."}, {"member": "MgF₂(110)", "note": "F* + SiCl₂(CH₃)₂ → Cl* + SiFCl(CH₃)₂. Si goes to a bridging F that isn't bonded to that Mg atom. Once the gas had left, the ligand moved to another atom.", "r²SCAN+rVV10": 0.9, "HSE06-D3(BJ)": 0.92, "rev-vdW-DF2": 0.85, "RPBE": 0.92, "ωB97M-V": 0.89}, {"member": "ScF₃(100) at its fivefold site", "note": "F* + SiCl₂(CH₃)₂ → Cl* + SiFCl(CH₃)₂. Si goes to a terminal F that isn't bonded to that Sc atom.", "r²SCAN+rVV10": 0.61, "HSE06-D3(BJ)": 0.69, "rev-vdW-DF2": 0.69, "RPBE": 1.09, "ωB97M-V": 0.57}, {"member": "ScF₃(100) at its sixfold site", "note": "F* + SiCl₂(CH₃)₂ → Cl* + SiFCl(CH₃)₂. Si goes to a terminal F of the same Sc atom. In r²SCAN+rVV10 this path's own products lie 0.2 eV above the saddle. Only a part of the step has a saddle."}, {"member": "SnF₄(001)", "note": "F* + SiCl₂(CH₃)₂ → Cl* + SiFCl(CH₃)₂. Si goes to a terminal F of the same Sn atom. The path starts after a move of one of the surface's F, whose barrier is unknown. Its own record lists a doubt.", "r²SCAN+rVV10": 0.74, "HSE06-D3(BJ)": 0.65, "rev-vdW-DF2": 0.9, "RPBE": 1.11, "ωB97M-V": 0.69}, {"member": "YF₃(010)", "note": "F* + SiCl₂(CH₃)₂ → Cl* + SiFCl(CH₃)₂. Si goes to a bridging F of the same Y atom. The Si–F bond is already made at the path's start, so its saddle is only a later part's, and an earlier one may lie higher. No path was converged up to one of its minima, so a higher saddle may lie there. Its own record lists a doubt.", "r²SCAN+rVV10": 0.58, "HSE06-D3(BJ)": 0.53, "rev-vdW-DF2": 0.62, "RPBE": 0.78, "ωB97M-V": 0.57}, {"member": "ZnF₂(110)", "note": "F* + SiCl₂(CH₃)₂ → Cl* + SiFCl(CH₃)₂. Si goes to a bridging F that isn't bonded to that Zn atom.", "r²SCAN+rVV10": 0.89, "HSE06-D3(BJ)": 0.87, "rev-vdW-DF2": 0.81, "RPBE": 0.86, "ωB97M-V": 0.83}, {"member": "ZnF₂(110) with one added ZnF₂ unit", "note": "F* + SiCl₂(CH₃)₂ → Cl* + SiFCl(CH₃)₂. Si goes to a bridging F of the same Zn atom. In r²SCAN+rVV10 this path's own products lie 0.4 eV above the saddle. Its own record lists a doubt.", "r²SCAN+rVV10": 0.17, "HSE06-D3(BJ)": 0.24, "rev-vdW-DF2": 0.24, "RPBE": 0.75, "ωB97M-V": 0.18}, {"member": "amorphous AlF₃", "note": "F* + SiCl₂(CH₃)₂ → Cl* + SiFCl(CH₃)₂. Si goes to a terminal F of the same Al atom. No path was converged up to one of its minima, so a higher saddle may lie there. Its own record lists a doubt. It counts from the gas bound at another site.", "r²SCAN+rVV10": 1.36, "HSE06-D3(BJ)": 1.43, "rev-vdW-DF2": 1.28, "RPBE": 1.22, "ωB97M-V": 1.34}, {"member": "amorphous AlOF", "note": "F* + SiCl₂(CH₃)₂ → Cl* + SiFCl(CH₃)₂. Si goes to a bridging F of the same Al atom. No path was converged up to one of its minima, so a higher saddle may lie there. Its starting surface lies 0.2 eV above its lowest form. Its own record lists a doubt. It counts from the gas bound at another site.", "r²SCAN+rVV10": 1.26, "HSE06-D3(BJ)": 1.32, "rev-vdW-DF2": 1.22, "RPBE": 1.62, "ωB97M-V": 1.19}, {"member": "amorphous Al₂O₃ with 7.2 F per nm²", "note": "F* + SiCl₂(CH₃)₂ → Cl* + SiFCl(CH₃)₂. Si goes to a terminal F of the same Al atom. It's on the prepared surface, which can rebuild to a lower form. Its own record lists a doubt. It counts from the gas bound at another site.", "r²SCAN+rVV10": 0.77, "HSE06-D3(BJ)": 0.86, "rev-vdW-DF2": 0.8, "RPBE": 0.93, "ωB97M-V": 0.81}, {"member": "amorphous GaF₃", "note": "F* + SiCl₂(CH₃)₂ → Cl* + SiFCl(CH₃)₂. Si goes to a terminal F of the same Ga atom. Its own record lists a doubt.", "r²SCAN+rVV10": 0.34, "HSE06-D3(BJ)": 0.31, "rev-vdW-DF2": 0.3, "RPBE": 0.36, "ωB97M-V": 0.3}, {"member": "amorphous HfF₄", "note": "F* + SiCl₂(CH₃)₂ → Cl* + SiFCl(CH₃)₂. Si goes to a terminal F of the same Hf atom. Its own record lists a doubt.", "r²SCAN+rVV10": 0.64, "HSE06-D3(BJ)": 0.67, "rev-vdW-DF2": 0.65, "RPBE": 0.9, "ωB97M-V": 0.63}, {"member": "amorphous HfOF₂", "note": "F* + SiCl₂(CH₃)₂ → Cl* + SiFCl(CH₃)₂. Si goes to a terminal F of the same Hf atom. Its starting surface lies 0.2 eV above its lowest form. Its own record lists a doubt. It counts from the gas bound at another site.", "r²SCAN+rVV10": 0.98, "HSE06-D3(BJ)": 1.06, "rev-vdW-DF2": 0.94, "RPBE": 0.9, "ωB97M-V": 0.99}, {"member": "amorphous HfO₂ with 6.7 F per nm²", "note": "F* + SiCl₂(CH₃)₂ → Cl* + SiFCl(CH₃)₂. Si goes to a terminal F of the same Hf atom. No path was converged up to one of its minima, so a higher saddle may lie there. The whole face can rebuild to a lower form. Its starting surface lies 0.2 eV above its lowest form. Its own record lists a doubt. It counts from the gas bound at another site.", "r²SCAN+rVV10": 1.09, "HSE06-D3(BJ)": 1.27, "rev-vdW-DF2": 1.07, "RPBE": 0.81, "ωB97M-V": 1.15}, {"member": "amorphous SiO₂ with 4.1 F per nm²", "note": "F* + SiCl₂(CH₃)₂ → Cl* + SiFCl(CH₃)₂. Si goes to a terminal F of the same Si atom. It's on the prepared surface, which can rebuild to a lower form. Its own record lists a doubt.", "r²SCAN+rVV10": 1.89, "CCSD(T) on a cluster": 2.11, "HSE06-D3(BJ)": 1.97, "rev-vdW-DF2": 1.8, "RPBE": 1.84, "ωB97M-V": 1.91}, {"member": "amorphous ZrF₄", "note": "F* + SiCl₂(CH₃)₂ → Cl* + SiFCl(CH₃)₂. Si goes to a terminal F of the same Zr atom. Its own record lists a doubt.", "r²SCAN+rVV10": 0.7, "HSE06-D3(BJ)": 0.7, "rev-vdW-DF2": 0.65, "RPBE": 0.57, "ωB97M-V": 0.71}, {"member": "fluorinated anatase TiO₂(101), with 10.3 F per nm²", "note": "F* + SiCl₂(CH₃)₂ → Cl* + SiFCl(CH₃)₂. Si goes to a terminal F of the same Ti atom. Its own record lists a doubt.", "r²SCAN+rVV10": 1.27, "HSE06-D3(BJ)": 1.4, "rev-vdW-DF2": 1.26, "RPBE": 1.77}, {"member": "fluorinated bixbyite In₂O₃(111), with 3.4 F per nm²", "note": "F* + SiCl₂(CH₃)₂ → Cl* + SiFCl(CH₃)₂. Si goes to a bridging F of the same In atom. Its own record lists a doubt. It counts from the gas bound at another site. ", "r²SCAN+rVV10": 1.15, "HSE06-D3(BJ)": 1.17, "rev-vdW-DF2": 1.18, "RPBE": 1.54, "ωB97M-V": 1.14}, {"member": "fluorinated bixbyite Y₂O₃(111), with 3.1 F per nm²", "note": "F* + SiCl₂(CH₃)₂ → Cl* + SiFCl(CH₃)₂. Si goes to a bridging F of the same Y atom. Its own record lists a doubt. It counts from the gas bound at another site. ", "r²SCAN+rVV10": 1.12, "HSE06-D3(BJ)": 1.2, "rev-vdW-DF2": 1.16, "RPBE": 1.5, "ωB97M-V": 1.17}, {"member": "fluorinated monoclinic HfO₂(-111), with 18.3 F per nm²", "note": "F* + SiCl₂(CH₃)₂ → Cl* + SiFCl(CH₃)₂. Si goes to a terminal F of the same Hf atom. In r²SCAN+rVV10 this path's own products lie 0.4 eV above the saddle. It's on the prepared surface, which can rebuild to a lower form. Its own record lists a doubt.", "r²SCAN+rVV10": 1.04, "HSE06-D3(BJ)": 1.14, "rev-vdW-DF2": 1.05, "RPBE": 1.45, "ωB97M-V": 0.99}, {"member": "fluorinated monoclinic ZrO₂(-111), with 18.0 F per nm²", "note": "F* + SiCl₂(CH₃)₂ → Cl* + SiFCl(CH₃)₂. Si goes to a terminal F of the same Zr atom. In r²SCAN+rVV10 this path's own products lie 0.2 eV above the saddle. It's on the prepared surface, which can rebuild to a lower form. Its own record lists a doubt.", "r²SCAN+rVV10": 1.09, "HSE06-D3(BJ)": 1.19, "rev-vdW-DF2": 1.08, "RPBE": 1.41, "ωB97M-V": 1.11}, {"member": "fluorinated wurtzite ZnO(10-10), with 11.9 F per nm²", "note": "F* + SiCl₂(CH₃)₂ → Cl* + SiFCl(CH₃)₂. Si goes to a bridging F of the same Zn atom. The path starts after a move of one of the surface's F, whose barrier is unknown. It's on the prepared surface, which can rebuild to a lower form. Its own record lists a doubt.", "r²SCAN+rVV10": 0.6, "HSE06-D3(BJ)": 0.63, "rev-vdW-DF2": 0.55, "RPBE": 0.64, "ωB97M-V": 0.61}, {"member": "fluorinated α-Al₂O₃(0001), with 10.2 F per nm²", "note": "F* + SiCl₂(CH₃)₂ → Cl* + SiFCl(CH₃)₂. Si goes to a terminal F of the same Al atom. It's on the prepared surface, which can rebuild to a lower form. Its own record lists a doubt.", "r²SCAN+rVV10": 0.41, "HSE06-D3(BJ)": 0.44, "rev-vdW-DF2": 0.41, "RPBE": 0.54, "ωB97M-V": 0.41}, {"member": "fluorinated α-Al₂O₃(0001), with 15.3 F per nm²", "note": "F* + SiCl₂(CH₃)₂ → Cl* + SiFCl(CH₃)₂. Si goes to a bridging F that isn't bonded to that Al atom. The path also pulls the metal atom from its site. In r²SCAN+rVV10 this path's own products lie 0.2 eV above the saddle. Its path ends far above the lowest product."}, {"member": "fluorinated β-Ga₂O₃(010), with 11.6 F per nm²", "note": "F* + SiCl₂(CH₃)₂ → Cl* + SiFCl(CH₃)₂. Si goes to a terminal F that isn't bonded to that Ga atom. Once the gas had left, the ligand moved to another atom. It's on the prepared surface, which can rebuild to a lower form. Its own record lists a doubt.", "r²SCAN+rVV10": 0.17, "HSE06-D3(BJ)": 0.17, "rev-vdW-DF2": 0.2, "RPBE": 0.46, "ωB97M-V": 0.14}, {"member": "α-AlF₃(01-12) at its fivefold site", "note": "F* + SiCl₂(CH₃)₂ → Cl* + SiFCl(CH₃)₂. Si goes to a terminal F that isn't bonded to that Al atom. In r²SCAN+rVV10 this path's own products lie 0.6 eV above the saddle. Once the gas had left, the ligand moved to another atom.", "r²SCAN+rVV10": 0.32, "HSE06-D3(BJ)": 0.38, "rev-vdW-DF2": 0.36, "RPBE": 0.54, "ωB97M-V": 0.32}, {"member": "α-AlF₃(01-12) at its sixfold site", "note": "No reliable value was found."}, {"member": "α-AlF₃(01-12) with one added AlF₃ unit", "note": "F* + SiCl₂(CH₃)₂ → Cl* + SiFCl(CH₃)₂. Si goes to a terminal F of the same Al atom. Its own record lists a doubt. It counts from the gas bound at another site.", "r²SCAN+rVV10": 1.67, "HSE06-D3(BJ)": 1.66, "rev-vdW-DF2": 1.53, "RPBE": 1.05, "ωB97M-V": 1.65}, {"member": "α-AlF₃(11-20)", "note": "F* + SiCl₂(CH₃)₂ → Cl* + SiFCl(CH₃)₂. Si goes to a terminal F of the same Al atom. In r²SCAN+rVV10 this path's own products lie 0.5 eV above the saddle.", "r²SCAN+rVV10": 0.53, "HSE06-D3(BJ)": 0.54, "rev-vdW-DF2": 0.53, "RPBE": 0.66, "ωB97M-V": 0.54}, {"member": "α-cristobalite SiO₂(101) with 4.9 F per nm²", "note": "F* + SiCl₂(CH₃)₂ → Cl* + SiFCl(CH₃)₂. Si goes to a terminal F of the same Si atom.", "r²SCAN+rVV10": 1.92, "CCSD(T) on a cluster": 2.1, "HSE06-D3(BJ)": 1.94, "rev-vdW-DF2": 1.83, "RPBE": 2.09, "ωB97M-V": 1.9}, {"member": "β-PbF₂(111)", "note": "F* + SiCl₂(CH₃)₂ → Cl* + SiFCl(CH₃)₂. Si goes to a bridging F that isn't bonded to that Pb atom. Another pose relaxed to a reacted state, so there may be an easier way. With a first anionic ligand this site rebuilds locally, which in three cases gained only 0.1 to 0.2 eV in r²SCAN+rVV10. The other methods probably differ mostly over that, and not over the exchange. The vacancy rebuilds likewise. It's on the prepared surface, which can rebuild to a lower form. Its own record lists a doubt.", "r²SCAN+rVV10": 0.21, "HSE06-D3(BJ)": 0.26, "rev-vdW-DF2": 0.28, "RPBE": 0.52, "ωB97M-V": 0.19}, {"member": "β-Si₃N₄(0001) with 6.0 F and 6.0 NH per nm²", "note": "F* + SiCl₂(CH₃)₂ → Cl* + SiFCl(CH₃)₂. Si goes to a terminal F of the same Si atom. Its own record lists a doubt.", "r²SCAN+rVV10": 2.21, "CCSD(T) on a cluster": 2.33, "HSE06-D3(BJ)": 2.22, "rev-vdW-DF2": 2.13, "RPBE": 2.79, "ωB97M-V": 2.17}, {"member": "β-ZrF₄(-111)", "note": "F* + SiCl₂(CH₃)₂ → Cl* + SiFCl(CH₃)₂. Si goes to a terminal F of the same Zr atom. Its own record lists a doubt. It counts from the gas bound at another site.", "r²SCAN+rVV10": 1.01, "HSE06-D3(BJ)": 1.06, "rev-vdW-DF2": 0.96, "RPBE": 0.71, "ωB97M-V": 1.06}, {"member": "β-ZrF₄(100)", "note": "F* + SiCl₂(CH₃)₂ → Cl* + SiFCl(CH₃)₂. Si goes to a terminal F that isn't bonded to that Zr atom. Its own record lists a doubt.", "r²SCAN+rVV10": 0.94, "HSE06-D3(BJ)": 0.98, "rev-vdW-DF2": 0.95, "RPBE": 1.16, "ωB97M-V": 0.95}, {"member": "β-ZrF₄(100) with one added ZrF₄ unit", "note": "F* + SiCl₂(CH₃)₂ → Cl* + SiFCl(CH₃)₂. Si goes to a terminal F of the same Zr atom. Its starting surface lies 0.1 eV above its lowest form. Its own record lists a doubt. It counts from the gas bound at another site.", "r²SCAN+rVV10": 0.88, "HSE06-D3(BJ)": 0.91, "rev-vdW-DF2": 0.79, "RPBE": 0.79, "ωB97M-V": 0.91}], "agreement": {"margin": 0.03, "all methods but RPBE and CCSD(T) on a cluster": {"on_each_member's_sign": {"agree": 41, "disagree": 0}, "on_each_pair's_order": {"agree": 726, "disagree": 31, "too_close_to_tell": 63}}, "all methods": {"on_each_member's_sign": {"agree": 41, "disagree": 0}, "on_each_pair's_order": {"agree": 613, "disagree": 138, "too_close_to_tell": 69}}, "HSE06-D3(BJ) against r²SCAN+rVV10": {"on_each_member's_sign": {"agree": 41, "disagree": 0}, "on_each_pair's_order": {"agree": 752, "disagree": 8, "too_close_to_tell": 60}, "mean_difference": 0.0368, "mean_absolute_difference_as_percent_of_the_mean_size": 6.2, "mean_absolute_difference_in_changes_between_members_as_percent_of_their_mean_size": 12.4}, "rev-vdW-DF2 against r²SCAN+rVV10": {"on_each_member's_sign": {"agree": 41, "disagree": 0}, "on_each_pair's_order": {"agree": 753, "disagree": 11, "too_close_to_tell": 56}, "mean_difference": -0.0183, "mean_absolute_difference_as_percent_of_the_mean_size": 6.4, "mean_absolute_difference_in_changes_between_members_as_percent_of_their_mean_size": 14.1}, "ωB97M-V against r²SCAN+rVV10": {"on_each_member's_sign": {"agree": 40, "disagree": 0}, "on_each_pair's_order": {"agree": 733, "disagree": 0, "too_close_to_tell": 47}, "mean_difference": -0.00675, "mean_absolute_difference_as_percent_of_the_mean_size": 3.2, "mean_absolute_difference_in_changes_between_members_as_percent_of_their_mean_size": 7.4}, "RPBE against r²SCAN+rVV10": {"on_each_member's_sign": {"agree": 41, "disagree": 0}, "on_each_pair's_order": {"agree": 639, "disagree": 114, "too_close_to_tell": 67}, "mean_difference": 0.122, "mean_absolute_difference_as_percent_of_the_mean_size": 28.3, "mean_absolute_difference_in_changes_between_members_as_percent_of_their_mean_size": 57.4}, "CCSD(T) on a cluster against r²SCAN+rVV10": {"on_each_member's_sign": {"agree": 3, "disagree": 0}, "on_each_pair's_order": {"agree": 2, "disagree": 0, "too_close_to_tell": 1}, "mean_difference": 0.173, "mean_absolute_difference_as_percent_of_the_mean_size": 8.6, "mean_absolute_difference_in_changes_between_members_as_percent_of_their_mean_size": 31.2}}}, {"quantity": "the largest rise on the whole way from the reactants to the products, any desorption included, in eV", "methods_and_checks": [{"for": ["CaF₂(111)", "GaF₃(01-12) at its fivefold site", "GaF₃(01-12) at its sixfold site", "GaF₃(01-12) with one added GaF₃ unit", "GaN(0001), with three F for every four top Ga atoms", "HfF₄(-111)", "HfF₄(100)", "HfF₄(100) with one added HfF₄ unit", "InF₃(01-12)", "LaF₃(0001)", "LiF(100)", "MgF₂(110)", "ScF₃(100) at its fivefold site", "ScF₃(100) at its sixfold site", "SnF₄(001)", "YF₃(010)", "ZnF₂(110)", "ZnF₂(110) with one added ZnF₂ unit", "amorphous AlF₃", "amorphous AlOF", "amorphous Al₂O₃ with 7.2 F per nm²", "amorphous GaF₃", "amorphous HfF₄", "amorphous HfOF₂", "amorphous HfO₂ with 6.7 F per nm²", "amorphous ZrF₄", "fluorinated anatase TiO₂(101), with 10.3 F per nm²", "fluorinated bixbyite In₂O₃(111), with 3.4 F per nm²", "fluorinated bixbyite Y₂O₃(111), with 3.1 F per nm²", "fluorinated monoclinic HfO₂(-111), with 18.3 F per nm²", "fluorinated monoclinic ZrO₂(-111), with 18.0 F per nm²", "fluorinated wurtzite ZnO(10-10), with 11.9 F per nm²", "fluorinated α-Al₂O₃(0001), with 10.2 F per nm²", "fluorinated α-Al₂O₃(0001), with 15.3 F per nm²", "fluorinated β-Ga₂O₃(010), with 11.6 F per nm²", "α-AlF₃(01-12) at its fivefold site", "α-AlF₃(01-12) at its sixfold site", "α-AlF₃(01-12) with one added AlF₃ unit", "α-AlF₃(11-20)", "β-PbF₂(111)", "β-ZrF₄(-111)", "β-ZrF₄(100)", "β-ZrF₄(100) with one added ZrF₄ unit"], "about": "A model of a step in thermal atomic layer etching. Materials and reagents are varied systematically, so this pair needn't be a known or workable etch. A star marks what is bound to the surface. Each gas is the one written molecule, though some would condense or form dimers, as those of Al and Ga do strongly. Plane-wave PAW DFT on slabs in the DFT code, with no zero-point terms. A learned potential proposed the structures, r²SCAN+rVV10 converged them, and any other method is a single point on those. This sort missed our check against the temperatures at which chlorosilanes begin to exchange Cl for F on fluoride powders, which tests only an order. Over 14 cases, the path's highest point over the free reagent in r²SCAN+rVV10 put 16 of 22 like pairs (73%) in the measured order, where the mark was 75% and chance gives 50%. No other reagent or sort of surface was tested. Si(CH₃)₄, which doesn't react, lay above SiCl₄ on 5 of the 5 fluorides that have both values, where the mark was 5 of 6. No single step's measured barrier was found. RPBE has no dispersion term, so can put a state that dispersion binds, as it does a large adsorbed molecule, far too high. The methods' agreement is therefore also counted without it. A search with twice the effort and another seed led DFT to a highest saddle or a product over 0.1 eV lower in 8 of 28 repeated cases (by up to 1.19 eV), and to another sort of outcome in 3. On bare oxides alone, it found a lower one in 4 of 7. "}, {"for": ["amorphous SiO₂ with 4.1 F per nm²", "α-cristobalite SiO₂(101) with 4.9 F per nm²", "β-Si₃N₄(0001) with 6.0 F and 6.0 NH per nm²"], "about": "A model of a step in thermal atomic layer etching. Materials and reagents are varied systematically, so this pair needn't be a known or workable etch. A star marks what is bound to the surface. Each gas is the one written molecule, though some would condense or form dimers, as those of Al and Ga do strongly. Plane-wave PAW DFT on slabs in the DFT code, with no zero-point terms. A learned potential proposed the structures, r²SCAN+rVV10 converged them, and any other method is a single point on those. This sort missed our check against the temperatures at which chlorosilanes begin to exchange Cl for F on fluoride powders, which tests only an order. Over 14 cases, the path's highest point over the free reagent in r²SCAN+rVV10 put 16 of 22 like pairs (73%) in the measured order, where the mark was 75% and chance gives 50%. No other reagent or sort of surface was tested. Si(CH₃)₄, which doesn't react, lay above SiCl₄ on 5 of the 5 fluorides that have both values, where the mark was 5 of 6. No single step's measured barrier was found. RPBE has no dispersion term, so can put a state that dispersion binds, as it does a large adsorbed molecule, far too high. The methods' agreement is therefore also counted without it. A value “on a cluster” is a hybrid's on the slab, corrected to the named method on a cluster that is cut from it, and so isn't independent of that hybrid's. A search with twice the effort and another seed led DFT to a highest saddle or a product over 0.1 eV lower in 8 of 28 repeated cases (by up to 1.19 eV), and to another sort of outcome in 3. On bare oxides alone, it found a lower one in 4 of 7. "}], "members": [{"member": "CaF₂(111)", "note": "F* + SiCl₂(CH₃)₂ → Cl* + SiFCl(CH₃)₂. Si goes to a bridging F of the same Ca atom. Its own record lists a doubt.", "r²SCAN+rVV10": 0.56, "HSE06-D3(BJ)": 0.63, "rev-vdW-DF2": 0.55, "RPBE": 1.21, "ωB97M-V": 0.54}, {"member": "GaF₃(01-12) at its fivefold site", "note": "F* + SiCl₂(CH₃)₂ → Cl* + SiFCl(CH₃)₂. Si goes to a terminal F that isn't bonded to that Ga atom. Once the gas had left, the ligand moved to another atom. In r²SCAN+rVV10 it is the leaving molecule's desorption (with any later settling of the surface), after the exchange, from the most strongly bound state that a separate search found, into which no path was calculated. Along the path alone it's 0.98 eV.", "r²SCAN+rVV10": 1.38, "HSE06-D3(BJ)": 1.25, "rev-vdW-DF2": 1.11, "RPBE": 0.77, "ωB97M-V": 1.35}, {"member": "GaF₃(01-12) at its sixfold site", "note": "F* + SiCl₂(CH₃)₂ → Cl* + SiFCl(CH₃)₂. Si goes to a terminal F of the same Ga atom. Another pose relaxed to a reacted state, so there may be an easier way. DFT also followed a path whose top lies 0.62 eV lower. Its own record lists a doubt.", "r²SCAN+rVV10": 1.27, "HSE06-D3(BJ)": 1.14, "rev-vdW-DF2": 1.0, "RPBE": 0.7, "ωB97M-V": 1.25}, {"member": "GaF₃(01-12) with one added GaF₃ unit", "note": "F* + SiCl₂(CH₃)₂ → Cl* + SiFCl(CH₃)₂. Si goes to a bridging F of the same Ga atom. The path starts with the metal atom's site already opened, whose barrier is unknown. No path was converged up to one of its minima, so a higher saddle may lie there. A rearrangement probably hides the desorption's cost, so it may be far too low. In r²SCAN+rVV10 it is the leaving molecule's desorption (with any later settling of the surface), after the exchange, from the most strongly bound state that a separate search found, into which no path was calculated. Along the path alone it's 1.26 eV. Its own record lists a doubt.", "r²SCAN+rVV10": 1.36, "HSE06-D3(BJ)": 1.22, "rev-vdW-DF2": 1.12, "RPBE": 1.38, "ωB97M-V": 1.32}, {"member": "GaN(0001), with three F for every four top Ga atoms", "note": "F* + SiCl₂(CH₃)₂ → Cl* + SiFCl(CH₃)₂. Si goes to a bridging F that isn't bonded to that Ga atom. The path starts after a move of one of the surface's F, whose barrier is unknown. In r²SCAN+rVV10 this path's own products lie 0.2 eV above the saddle. It runs up to products 0.1 eV above their lowest form. Its own record lists a doubt.", "r²SCAN+rVV10": 1.33, "HSE06-D3(BJ)": 1.43, "rev-vdW-DF2": 1.08, "RPBE": 0.37, "ωB97M-V": 1.38}, {"member": "HfF₄(-111)", "note": "F* + SiCl₂(CH₃)₂ → Cl* + SiFCl(CH₃)₂. Si goes to a terminal F of the same Hf atom. In r²SCAN+rVV10 it is the leaving molecule's desorption (with any later settling of the surface), after the exchange, from the most strongly bound state that a separate search found, into which no path was calculated. Along the path alone it's 0.51 eV.", "r²SCAN+rVV10": 0.75, "HSE06-D3(BJ)": 0.71, "rev-vdW-DF2": 0.56, "RPBE": 1.41, "ωB97M-V": 0.76}, {"member": "HfF₄(100)", "note": "F* + SiCl₂(CH₃)₂ → Cl* + SiFCl(CH₃)₂. Si goes to a terminal F of the same Hf atom. In r²SCAN+rVV10 it is the leaving molecule's desorption (with any later settling of the surface), after the exchange, from the most strongly bound state that a separate search found, into which no path was calculated. Along the path alone it's 0.90 eV.", "r²SCAN+rVV10": 1.14, "HSE06-D3(BJ)": 1.08, "rev-vdW-DF2": 0.89, "RPBE": 1.19, "ωB97M-V": 1.18}, {"member": "HfF₄(100) with one added HfF₄ unit", "note": "F* + SiCl₂(CH₃)₂ → Cl* + SiFCl(CH₃)₂. Si goes to a terminal F of the same Hf atom. Its starting surface lies 0.1 eV above its lowest form. In r²SCAN+rVV10 it is the leaving molecule's desorption (with any later settling of the surface), after the exchange, from the most strongly bound state that was found, into which no path was calculated. Along the path alone it's 0.87 eV. Its own record lists a doubt.", "r²SCAN+rVV10": 1.18, "HSE06-D3(BJ)": 1.1, "rev-vdW-DF2": 0.89, "RPBE": 0.86, "ωB97M-V": 1.19}, {"member": "InF₃(01-12)", "note": "F* + SiCl₂(CH₃)₂ → Cl* + SiFCl(CH₃)₂. Si goes to a bridging F of the same In atom. The Si–F bond forms before the path's start. A rough scan in DFT found no higher saddle on the way into that adduct. In r²SCAN+rVV10 it is the leaving molecule's desorption (with any later settling of the surface), after the exchange, from the most strongly bound state that a separate search found, into which no path was calculated. Along the path alone it's 0.44 eV.", "r²SCAN+rVV10": 0.67, "HSE06-D3(BJ)": 0.6, "rev-vdW-DF2": 0.48, "RPBE": 0.62, "ωB97M-V": 0.64}, {"member": "LaF₃(0001)", "note": "F* + SiCl₂(CH₃)₂ → Cl* + SiFCl(CH₃)₂. Si goes to a bridging F that isn't bonded to that La atom. Its own record lists a doubt.", "r²SCAN+rVV10": 0.8, "HSE06-D3(BJ)": 0.86, "rev-vdW-DF2": 0.65, "RPBE": 1.16, "ωB97M-V": 0.83}, {"member": "LiF(100)", "note": "F* + SiCl₂(CH₃)₂ → Cl* + SiFCl(CH₃)₂. Si goes to a bridging F that isn't bonded to that Li atom. In r²SCAN+rVV10 this path's own products lie 1.0 eV above the saddle. Its path ends far above the lowest product."}, {"member": "MgF₂(110)", "note": "F* + SiCl₂(CH₃)₂ → Cl* + SiFCl(CH₃)₂. Si goes to a bridging F that isn't bonded to that Mg atom. Once the gas had left, the ligand moved to another atom. In r²SCAN+rVV10 it is the leaving molecule's desorption (with any later settling of the surface), after the exchange, from the most strongly bound state that a separate search found, into which no path was calculated. Along the path alone it's 0.93 eV.", "r²SCAN+rVV10": 1.4, "HSE06-D3(BJ)": 1.41, "rev-vdW-DF2": 1.2, "RPBE": 0.92, "ωB97M-V": 1.37}, {"member": "ScF₃(100) at its fivefold site", "note": "F* + SiCl₂(CH₃)₂ → Cl* + SiFCl(CH₃)₂. Si goes to a terminal F that isn't bonded to that Sc atom. In r²SCAN+rVV10 it is the leaving molecule's desorption (with any later settling of the surface), after the exchange, from the most strongly bound state that a separate search found, into which no path was calculated. Along the path alone it's 0.68 eV.", "r²SCAN+rVV10": 1.15, "HSE06-D3(BJ)": 1.2, "rev-vdW-DF2": 1.0, "RPBE": 1.14, "ωB97M-V": 1.18}, {"member": "ScF₃(100) at its sixfold site", "note": "F* + SiCl₂(CH₃)₂ → Cl* + SiFCl(CH₃)₂. Si goes to a terminal F of the same Sc atom. In r²SCAN+rVV10 this path's own products lie 0.2 eV above the saddle. Only a part of the step has a saddle, so this path may rise further. In r²SCAN+rVV10 it is the leaving molecule's desorption (with any later settling of the surface), after the exchange, from the most strongly bound state that a separate search found, into which no path was calculated. Along the path alone it's 1.03 eV. Its own record lists a doubt.", "r²SCAN+rVV10": 1.18, "HSE06-D3(BJ)": 1.3, "rev-vdW-DF2": 1.08, "RPBE": 0.67, "ωB97M-V": 1.2}, {"member": "SnF₄(001)", "note": "F* + SiCl₂(CH₃)₂ → Cl* + SiFCl(CH₃)₂. Si goes to a terminal F of the same Sn atom. The path starts after a move of one of the surface's F, whose barrier is unknown. Its own record lists a doubt.", "r²SCAN+rVV10": 0.74, "HSE06-D3(BJ)": 0.65, "rev-vdW-DF2": 0.9, "RPBE": 1.38, "ωB97M-V": 0.69}, {"member": "YF₃(010)", "note": "F* + SiCl₂(CH₃)₂ → Cl* + SiFCl(CH₃)₂. Si goes to a bridging F of the same Y atom. The Si–F bond is already made at the path's start, so its saddle is only a later part's, and an earlier one may lie higher. No path was converged up to one of its minima, so a higher saddle may lie there. Its own record lists a doubt.", "r²SCAN+rVV10": 0.76, "HSE06-D3(BJ)": 0.73, "rev-vdW-DF2": 0.62, "RPBE": 1.17, "ωB97M-V": 0.77}, {"member": "ZnF₂(110)", "note": "F* + SiCl₂(CH₃)₂ → Cl* + SiFCl(CH₃)₂. Si goes to a bridging F that isn't bonded to that Zn atom. In r²SCAN+rVV10 it is the leaving molecule's desorption (with any later settling of the surface), after the exchange, from the most strongly bound state that a separate search found, into which no path was calculated. Along the path alone it's 0.89 eV.", "r²SCAN+rVV10": 1.27, "HSE06-D3(BJ)": 1.19, "rev-vdW-DF2": 0.92, "RPBE": 0.99, "ωB97M-V": 1.16}, {"member": "ZnF₂(110) with one added ZnF₂ unit", "note": "F* + SiCl₂(CH₃)₂ → Cl* + SiFCl(CH₃)₂. Si goes to a bridging F of the same Zn atom. In r²SCAN+rVV10 this path's own products lie 0.4 eV above the saddle. Its path ends far above the lowest product."}, {"member": "amorphous AlF₃", "note": "F* + SiCl₂(CH₃)₂ → Cl* + SiFCl(CH₃)₂. Si goes to a terminal F of the same Al atom. No path was converged up to one of its minima, so a higher saddle may lie there. Its own record lists a doubt. It counts from the gas bound at another site.", "r²SCAN+rVV10": 1.36, "HSE06-D3(BJ)": 1.43, "rev-vdW-DF2": 1.28, "RPBE": 1.22, "ωB97M-V": 1.34}, {"member": "amorphous AlOF", "note": "F* + SiCl₂(CH₃)₂ → Cl* + SiFCl(CH₃)₂. Si goes to a bridging F of the same Al atom. No path was converged up to one of its minima, so a higher saddle may lie there. Its starting surface lies 0.2 eV above its lowest form. Its own record lists a doubt. It counts from the gas bound at another site.", "r²SCAN+rVV10": 1.26, "HSE06-D3(BJ)": 1.32, "rev-vdW-DF2": 1.22, "RPBE": 1.74, "ωB97M-V": 1.19}, {"member": "amorphous Al₂O₃ with 7.2 F per nm²", "note": "F* + SiCl₂(CH₃)₂ → Cl* + SiFCl(CH₃)₂. Si goes to a terminal F of the same Al atom. It's on the prepared surface, which can rebuild to a lower form. In r²SCAN+rVV10 it is the leaving molecule's desorption (with any later settling of the surface), after the exchange, from the most strongly bound state that a separate search found, into which no path was calculated. Along the path alone it's 0.77 eV. Its own record lists a doubt.", "r²SCAN+rVV10": 1.02, "HSE06-D3(BJ)": 1.09, "rev-vdW-DF2": 0.92, "RPBE": 0.93, "ωB97M-V": 1.04}, {"member": "amorphous GaF₃", "note": "F* + SiCl₂(CH₃)₂ → Cl* + SiFCl(CH₃)₂. Si goes to a terminal F of the same Ga atom. In r²SCAN+rVV10 it is the leaving molecule's desorption (with any later settling of the surface), after the exchange, from the most strongly bound state that a separate search found, into which no path was calculated. Along the path alone it's 0.41 eV. Its own record lists a doubt.", "r²SCAN+rVV10": 0.63, "HSE06-D3(BJ)": 0.59, "rev-vdW-DF2": 0.45, "RPBE": 0.6, "ωB97M-V": 0.61}, {"member": "amorphous HfF₄", "note": "F* + SiCl₂(CH₃)₂ → Cl* + SiFCl(CH₃)₂. Si goes to a terminal F of the same Hf atom. In r²SCAN+rVV10 it is the leaving molecule's desorption (with any later settling of the surface), after the exchange, from the most strongly bound state that a separate search found, into which no path was calculated. Along the path alone it's 0.75 eV. Its own record lists a doubt.", "r²SCAN+rVV10": 0.96, "HSE06-D3(BJ)": 0.99, "rev-vdW-DF2": 0.85, "RPBE": 0.95, "ωB97M-V": 0.97}, {"member": "amorphous HfOF₂", "note": "F* + SiCl₂(CH₃)₂ → Cl* + SiFCl(CH₃)₂. Si goes to a terminal F of the same Hf atom. Its starting surface lies 0.2 eV above its lowest form. In r²SCAN+rVV10 it is the leaving molecule's desorption (with any later settling of the surface), after the exchange, from the most strongly bound state that a separate search found, into which no path was calculated. Along the path alone it's 0.98 eV. Its own record lists a doubt.", "r²SCAN+rVV10": 1.21, "HSE06-D3(BJ)": 1.19, "rev-vdW-DF2": 0.94, "RPBE": 1.03, "ωB97M-V": 1.23}, {"member": "amorphous HfO₂ with 6.7 F per nm²", "note": "F* + SiCl₂(CH₃)₂ → Cl* + SiFCl(CH₃)₂. Si goes to a terminal F of the same Hf atom. No path was converged up to one of its minima, so a higher saddle may lie there. The whole face can rebuild to a lower form. Its starting surface lies 0.2 eV above its lowest form. Its own record lists a doubt. It counts from the gas bound at another site.", "r²SCAN+rVV10": 1.09, "HSE06-D3(BJ)": 1.27, "rev-vdW-DF2": 1.07, "RPBE": 0.98, "ωB97M-V": 1.15}, {"member": "amorphous SiO₂ with 4.1 F per nm²", "note": "F* + SiCl₂(CH₃)₂ → Cl* + SiFCl(CH₃)₂. Si goes to a terminal F of the same Si atom. It's on the prepared surface, which can rebuild to a lower form. Its own record lists a doubt.", "r²SCAN+rVV10": 1.89, "CCSD(T) on a cluster": 2.11, "HSE06-D3(BJ)": 1.97, "rev-vdW-DF2": 1.8, "RPBE": 2.27, "ωB97M-V": 1.91}, {"member": "amorphous ZrF₄", "note": "F* + SiCl₂(CH₃)₂ → Cl* + SiFCl(CH₃)₂. Si goes to a terminal F of the same Zr atom. Its own record lists a doubt.", "r²SCAN+rVV10": 0.7, "HSE06-D3(BJ)": 0.7, "rev-vdW-DF2": 0.65, "RPBE": 1.05, "ωB97M-V": 0.71}, {"member": "fluorinated anatase TiO₂(101), with 10.3 F per nm²", "note": "F* + SiCl₂(CH₃)₂ → Cl* + SiFCl(CH₃)₂. Si goes to a terminal F of the same Ti atom. Its own record lists a doubt.", "r²SCAN+rVV10": 1.27, "HSE06-D3(BJ)": 1.4, "rev-vdW-DF2": 1.26, "RPBE": 2.0}, {"member": "fluorinated bixbyite In₂O₃(111), with 3.4 F per nm²", "note": "F* + SiCl₂(CH₃)₂ → Cl* + SiFCl(CH₃)₂. Si goes to a bridging F of the same In atom. Its own record lists a doubt. It counts from the gas bound at another site. ", "r²SCAN+rVV10": 1.15, "HSE06-D3(BJ)": 1.17, "rev-vdW-DF2": 1.18, "RPBE": 1.69, "ωB97M-V": 1.14}, {"member": "fluorinated bixbyite Y₂O₃(111), with 3.1 F per nm²", "note": "F* + SiCl₂(CH₃)₂ → Cl* + SiFCl(CH₃)₂. Si goes to a bridging F of the same Y atom. Its own record lists a doubt. It counts from the gas bound at another site. ", "r²SCAN+rVV10": 1.12, "HSE06-D3(BJ)": 1.2, "rev-vdW-DF2": 1.16, "RPBE": 1.5, "ωB97M-V": 1.17}, {"member": "fluorinated monoclinic HfO₂(-111), with 18.3 F per nm²", "note": "F* + SiCl₂(CH₃)₂ → Cl* + SiFCl(CH₃)₂. Si goes to a terminal F of the same Hf atom. In r²SCAN+rVV10 this path's own products lie 0.4 eV above the saddle. It's on the prepared surface, which can rebuild to a lower form. Its path ends far above the lowest product."}, {"member": "fluorinated monoclinic ZrO₂(-111), with 18.0 F per nm²", "note": "F* + SiCl₂(CH₃)₂ → Cl* + SiFCl(CH₃)₂. Si goes to a terminal F of the same Zr atom. In r²SCAN+rVV10 this path's own products lie 0.2 eV above the saddle. It's on the prepared surface, which can rebuild to a lower form. Its path ends far above the lowest product."}, {"member": "fluorinated wurtzite ZnO(10-10), with 11.9 F per nm²", "note": "F* + SiCl₂(CH₃)₂ → Cl* + SiFCl(CH₃)₂. Si goes to a bridging F of the same Zn atom. The path starts after a move of one of the surface's F, whose barrier is unknown. It's on the prepared surface, which can rebuild to a lower form. In r²SCAN+rVV10 it is the leaving molecule's desorption (with any later settling of the surface), after the exchange, from the most strongly bound state that a separate search found, into which no path was calculated. Along the path alone it's 0.60 eV. Its own record lists a doubt.", "r²SCAN+rVV10": 0.73, "HSE06-D3(BJ)": 0.66, "rev-vdW-DF2": 0.55, "RPBE": 1.1, "ωB97M-V": 0.69}, {"member": "fluorinated α-Al₂O₃(0001), with 10.2 F per nm²", "note": "F* + SiCl₂(CH₃)₂ → Cl* + SiFCl(CH₃)₂. Si goes to a terminal F of the same Al atom. It's on the prepared surface, which can rebuild to a lower form. In r²SCAN+rVV10 it is the leaving molecule's desorption (with any later settling of the surface), after the exchange, from the most strongly bound state that a separate search found, into which no path was calculated. Along the path alone it's 0.72 eV. Its own record lists a doubt.", "r²SCAN+rVV10": 0.97, "HSE06-D3(BJ)": 0.94, "rev-vdW-DF2": 0.79, "RPBE": 0.76, "ωB97M-V": 0.98}, {"member": "fluorinated α-Al₂O₃(0001), with 15.3 F per nm²", "note": "F* + SiCl₂(CH₃)₂ → Cl* + SiFCl(CH₃)₂. Si goes to a bridging F that isn't bonded to that Al atom. The path also pulls the metal atom from its site. In r²SCAN+rVV10 this path's own products lie 0.2 eV above the saddle. Its path ends far above the lowest product."}, {"member": "fluorinated β-Ga₂O₃(010), with 11.6 F per nm²", "note": "F* + SiCl₂(CH₃)₂ → Cl* + SiFCl(CH₃)₂. Si goes to a terminal F that isn't bonded to that Ga atom. Once the gas had left, the ligand moved to another atom. It's on the prepared surface, which can rebuild to a lower form. In r²SCAN+rVV10 it is the leaving molecule's desorption (with any later settling of the surface), after the exchange, from the most strongly bound state that a separate search found, into which no path was calculated. Along the path alone it's 0.42 eV. Its own record lists a doubt.", "r²SCAN+rVV10": 1.11, "HSE06-D3(BJ)": 1.01, "rev-vdW-DF2": 0.82, "RPBE": 0.73, "ωB97M-V": 1.09}, {"member": "α-AlF₃(01-12) at its fivefold site", "note": "F* + SiCl₂(CH₃)₂ → Cl* + SiFCl(CH₃)₂. Si goes to a terminal F that isn't bonded to that Al atom. In r²SCAN+rVV10 this path's own products lie 0.6 eV above the saddle. Once the gas had left, the ligand moved to another atom. In r²SCAN+rVV10 it is the leaving molecule's desorption (with any later settling of the surface), after the exchange, from the most strongly bound state that a separate search found, into which no path was calculated. Along the path alone it's 1.08 eV.", "r²SCAN+rVV10": 1.6, "HSE06-D3(BJ)": 1.5, "rev-vdW-DF2": 1.36, "RPBE": 0.64, "ωB97M-V": 1.57}, {"member": "α-AlF₃(01-12) at its sixfold site", "note": "F* + SiCl₂(CH₃)₂ → Cl* + SiFCl(CH₃)₂. Si goes to a bridging F of the same Al atom. The path starts after a move of one of the surface's F, whose barrier is unknown. DFT also followed a path whose top lies 1.17 eV lower. No path was converged up to one of its minima, so a higher saddle may lie there. Its path ends far above the lowest product."}, {"member": "α-AlF₃(01-12) with one added AlF₃ unit", "note": "F* + SiCl₂(CH₃)₂ → Cl* + SiFCl(CH₃)₂. Si goes to a terminal F of the same Al atom. Its own record lists a doubt. It counts from the gas bound at another site.", "r²SCAN+rVV10": 1.67, "HSE06-D3(BJ)": 1.66, "rev-vdW-DF2": 1.53, "RPBE": 1.29, "ωB97M-V": 1.65}, {"member": "α-AlF₃(11-20)", "note": "F* + SiCl₂(CH₃)₂ → Cl* + SiFCl(CH₃)₂. Si goes to a terminal F of the same Al atom. In r²SCAN+rVV10 this path's own products lie 0.5 eV above the saddle. In r²SCAN+rVV10 it is the leaving molecule's desorption (with any later settling of the surface), after the exchange, from the most strongly bound state that a separate search found, into which no path was calculated. Along the path alone it's 0.98 eV.", "r²SCAN+rVV10": 1.35, "HSE06-D3(BJ)": 1.27, "rev-vdW-DF2": 1.14, "RPBE": 0.71, "ωB97M-V": 1.33}, {"member": "α-cristobalite SiO₂(101) with 4.9 F per nm²", "note": "F* + SiCl₂(CH₃)₂ → Cl* + SiFCl(CH₃)₂. Si goes to a terminal F of the same Si atom.", "r²SCAN+rVV10": 1.92, "CCSD(T) on a cluster": 2.1, "HSE06-D3(BJ)": 1.94, "rev-vdW-DF2": 1.83, "RPBE": 2.32, "ωB97M-V": 1.9}, {"member": "β-PbF₂(111)", "note": "F* + SiCl₂(CH₃)₂ → Cl* + SiFCl(CH₃)₂. Si goes to a bridging F that isn't bonded to that Pb atom. Another pose relaxed to a reacted state, so there may be an easier way. With a first anionic ligand this site rebuilds locally, which in three cases gained only 0.1 to 0.2 eV in r²SCAN+rVV10. The other methods probably differ mostly over that, and not over the exchange. The vacancy rebuilds likewise. It's on the prepared surface, which can rebuild to a lower form. In r²SCAN+rVV10 it is the leaving molecule's desorption (with any later settling of the surface), after the exchange, from the most strongly bound state that a separate search found, into which no path was calculated. Along the path alone it's 0.21 eV. Its own record lists a doubt.", "r²SCAN+rVV10": 0.63, "HSE06-D3(BJ)": 0.77, "rev-vdW-DF2": 0.6, "RPBE": 1.0, "ωB97M-V": 0.68}, {"member": "β-Si₃N₄(0001) with 6.0 F and 6.0 NH per nm²", "note": "F* + SiCl₂(CH₃)₂ → Cl* + SiFCl(CH₃)₂. Si goes to a terminal F of the same Si atom. Its own record lists a doubt.", "r²SCAN+rVV10": 2.21, "CCSD(T) on a cluster": 2.33, "HSE06-D3(BJ)": 2.22, "rev-vdW-DF2": 2.13, "RPBE": 3.03, "ωB97M-V": 2.17}, {"member": "β-ZrF₄(-111)", "note": "F* + SiCl₂(CH₃)₂ → Cl* + SiFCl(CH₃)₂. Si goes to a terminal F of the same Zr atom. Its own record lists a doubt. It counts from the gas bound at another site.", "r²SCAN+rVV10": 1.01, "HSE06-D3(BJ)": 1.06, "rev-vdW-DF2": 0.96, "RPBE": 1.2, "ωB97M-V": 1.06}, {"member": "β-ZrF₄(100)", "note": "F* + SiCl₂(CH₃)₂ → Cl* + SiFCl(CH₃)₂. Si goes to a terminal F that isn't bonded to that Zr atom. Its path ends far above the lowest product."}, {"member": "β-ZrF₄(100) with one added ZrF₄ unit", "note": "F* + SiCl₂(CH₃)₂ → Cl* + SiFCl(CH₃)₂. Si goes to a terminal F of the same Zr atom. Its starting surface lies 0.1 eV above its lowest form. In r²SCAN+rVV10 it is the leaving molecule's desorption (with any later settling of the surface), after the exchange, from the most strongly bound state that was found, into which no path was calculated. Along the path alone it's 0.91 eV. Its own record lists a doubt.", "r²SCAN+rVV10": 1.1, "HSE06-D3(BJ)": 1.06, "rev-vdW-DF2": 0.84, "RPBE": 0.92, "ωB97M-V": 1.12}], "agreement": {"margin": 0.03, "all methods but RPBE and CCSD(T) on a cluster": {"on_each_member's_sign": {"agree": 39, "disagree": 0}, "on_each_pair's_order": {"agree": 583, "disagree": 78, "too_close_to_tell": 80}}, "all methods": {"on_each_member's_sign": {"agree": 39, "disagree": 0}, "on_each_pair's_order": {"agree": 335, "disagree": 327, "too_close_to_tell": 79}}, "HSE06-D3(BJ) against r²SCAN+rVV10": {"on_each_member's_sign": {"agree": 39, "disagree": 0}, "on_each_pair's_order": {"agree": 624, "disagree": 33, "too_close_to_tell": 84}, "mean_difference": 0.000256, "mean_absolute_difference_as_percent_of_the_mean_size": 6.0, "mean_absolute_difference_in_changes_between_members_as_percent_of_their_mean_size": 23.0}, "rev-vdW-DF2 against r²SCAN+rVV10": {"on_each_member's_sign": {"agree": 39, "disagree": 0}, "on_each_pair's_order": {"agree": 607, "disagree": 53, "too_close_to_tell": 81}, "mean_difference": -0.142, "mean_absolute_difference_as_percent_of_the_mean_size": 13.3, "mean_absolute_difference_in_changes_between_members_as_percent_of_their_mean_size": 30.8}, "ωB97M-V against r²SCAN+rVV10": {"on_each_member's_sign": {"agree": 38, "disagree": 0}, "on_each_pair's_order": {"agree": 625, "disagree": 4, "too_close_to_tell": 74}, "mean_difference": -0.00316, "mean_absolute_difference_as_percent_of_the_mean_size": 2.7, "mean_absolute_difference_in_changes_between_members_as_percent_of_their_mean_size": 9.9}, "RPBE against r²SCAN+rVV10": {"on_each_member's_sign": {"agree": 39, "disagree": 0}, "on_each_pair's_order": {"agree": 372, "disagree": 286, "too_close_to_tell": 83}, "mean_difference": 0.0179, "mean_absolute_difference_as_percent_of_the_mean_size": 33.2, "mean_absolute_difference_in_changes_between_members_as_percent_of_their_mean_size": 129.7}, "CCSD(T) on a cluster against r²SCAN+rVV10": {"on_each_member's_sign": {"agree": 3, "disagree": 0}, "on_each_pair's_order": {"agree": 2, "disagree": 0, "too_close_to_tell": 1}, "mean_difference": 0.173, "mean_absolute_difference_as_percent_of_the_mean_size": 8.6, "mean_absolute_difference_in_changes_between_members_as_percent_of_their_mean_size": 31.2}}}, {"quantity": "the saddle's energy from the gas, in eV", "methods_and_checks": [{"for": ["CaF₂(111)", "GaF₃(01-12) at its fivefold site", "GaF₃(01-12) at its sixfold site", "GaF₃(01-12) with one added GaF₃ unit", "GaN(0001), with three F for every four top Ga atoms", "HfF₄(-111)", "HfF₄(100)", "HfF₄(100) with one added HfF₄ unit", "InF₃(01-12)", "LaF₃(0001)", "LiF(100)", "MgF₂(110)", "ScF₃(100) at its fivefold site", "ScF₃(100) at its sixfold site", "SnF₄(001)", "YF₃(010)", "ZnF₂(110)", "ZnF₂(110) with one added ZnF₂ unit", "amorphous AlF₃", "amorphous AlOF", "amorphous Al₂O₃ with 7.2 F per nm²", "amorphous GaF₃", "amorphous HfF₄", "amorphous HfOF₂", "amorphous HfO₂ with 6.7 F per nm²", "amorphous ZrF₄", "fluorinated anatase TiO₂(101), with 10.3 F per nm²", "fluorinated bixbyite In₂O₃(111), with 3.4 F per nm²", "fluorinated bixbyite Y₂O₃(111), with 3.1 F per nm²", "fluorinated monoclinic HfO₂(-111), with 18.3 F per nm²", "fluorinated monoclinic ZrO₂(-111), with 18.0 F per nm²", "fluorinated wurtzite ZnO(10-10), with 11.9 F per nm²", "fluorinated α-Al₂O₃(0001), with 10.2 F per nm²", "fluorinated α-Al₂O₃(0001), with 15.3 F per nm²", "fluorinated β-Ga₂O₃(010), with 11.6 F per nm²", "α-AlF₃(01-12) at its fivefold site", "α-AlF₃(01-12) at its sixfold site", "α-AlF₃(01-12) with one added AlF₃ unit", "α-AlF₃(11-20)", "β-PbF₂(111)", "β-ZrF₄(-111)", "β-ZrF₄(100)", "β-ZrF₄(100) with one added ZrF₄ unit"], "about": "A model of a step in thermal atomic layer etching. Materials and reagents are varied systematically, so this pair needn't be a known or workable etch. A star marks what is bound to the surface. Each gas is the one written molecule, though some would condense or form dimers, as those of Al and Ga do strongly. Plane-wave PAW DFT on slabs in the DFT code, with no zero-point terms. A learned potential proposed the structures, r²SCAN+rVV10 converged them, and any other method is a single point on those. This sort missed our check against the temperatures at which chlorosilanes begin to exchange Cl for F on fluoride powders, which tests only an order. Over 14 cases, the path's highest point over the free reagent in r²SCAN+rVV10 put 16 of 22 like pairs (73%) in the measured order, where the mark was 75% and chance gives 50%. No other reagent or sort of surface was tested. Si(CH₃)₄, which doesn't react, lay above SiCl₄ on 5 of the 5 fluorides that have both values, where the mark was 5 of 6. No single step's measured barrier was found. RPBE has no dispersion term, so can put a state that dispersion binds, as it does a large adsorbed molecule, far too high. The methods' agreement is therefore also counted without it. A search with twice the effort and another seed led DFT to a highest saddle or a product over 0.1 eV lower in 8 of 28 repeated cases (by up to 1.19 eV), and to another sort of outcome in 3. On bare oxides alone, it found a lower one in 4 of 7. "}, {"for": ["amorphous SiO₂ with 4.1 F per nm²", "α-cristobalite SiO₂(101) with 4.9 F per nm²", "β-Si₃N₄(0001) with 6.0 F and 6.0 NH per nm²"], "about": "A model of a step in thermal atomic layer etching. Materials and reagents are varied systematically, so this pair needn't be a known or workable etch. A star marks what is bound to the surface. Each gas is the one written molecule, though some would condense or form dimers, as those of Al and Ga do strongly. Plane-wave PAW DFT on slabs in the DFT code, with no zero-point terms. A learned potential proposed the structures, r²SCAN+rVV10 converged them, and any other method is a single point on those. This sort missed our check against the temperatures at which chlorosilanes begin to exchange Cl for F on fluoride powders, which tests only an order. Over 14 cases, the path's highest point over the free reagent in r²SCAN+rVV10 put 16 of 22 like pairs (73%) in the measured order, where the mark was 75% and chance gives 50%. No other reagent or sort of surface was tested. Si(CH₃)₄, which doesn't react, lay above SiCl₄ on 5 of the 5 fluorides that have both values, where the mark was 5 of 6. No single step's measured barrier was found. RPBE has no dispersion term, so can put a state that dispersion binds, as it does a large adsorbed molecule, far too high. The methods' agreement is therefore also counted without it. A value “on a cluster” is a hybrid's on the slab, corrected to the named method on a cluster that is cut from it, and so isn't independent of that hybrid's. A search with twice the effort and another seed led DFT to a highest saddle or a product over 0.1 eV lower in 8 of 28 repeated cases (by up to 1.19 eV), and to another sort of outcome in 3. On bare oxides alone, it found a lower one in 4 of 7. "}], "members": [{"member": "CaF₂(111)", "note": "F* + SiCl₂(CH₃)₂ → Cl* + SiFCl(CH₃)₂. Si goes to a bridging F of the same Ca atom. Its own record lists a doubt.", "r²SCAN+rVV10": -0.02, "HSE06-D3(BJ)": -0.14, "rev-vdW-DF2": 0.2, "RPBE": 1.21, "ωB97M-V": 0.05}, {"member": "GaF₃(01-12) at its fivefold site", "note": "F* + SiCl₂(CH₃)₂ → Cl* + SiFCl(CH₃)₂. Si goes to a terminal F that isn't bonded to that Ga atom. Once the gas had left, the ligand moved to another atom.", "r²SCAN+rVV10": -0.66, "HSE06-D3(BJ)": -0.48, "rev-vdW-DF2": -0.42, "RPBE": 0.77, "ωB97M-V": -0.62}, {"member": "GaF₃(01-12) at its sixfold site", "note": "F* + SiCl₂(CH₃)₂ → Cl* + SiFCl(CH₃)₂. Si goes to a terminal F of the same Ga atom. Another pose relaxed to a reacted state, so there may be an easier way. DFT also followed a path whose top lies 0.62 eV lower. Its path's highest saddle is another motion's."}, {"member": "GaF₃(01-12) with one added GaF₃ unit", "note": "F* + SiCl₂(CH₃)₂ → Cl* + SiFCl(CH₃)₂. Si goes to a bridging F of the same Ga atom. The path starts with the metal atom's site already opened, whose barrier is unknown. No path was converged up to one of its minima, so a higher saddle may lie there. Its own record lists a doubt.", "r²SCAN+rVV10": 0.17, "HSE06-D3(BJ)": 0.24, "rev-vdW-DF2": 0.27, "RPBE": 1.38, "ωB97M-V": 0.19}, {"member": "GaN(0001), with three F for every four top Ga atoms", "note": "F* + SiCl₂(CH₃)₂ → Cl* + SiFCl(CH₃)₂. Si goes to a bridging F that isn't bonded to that Ga atom. The path starts after a move of one of the surface's F, whose barrier is unknown. In r²SCAN+rVV10 this path's own products lie 0.2 eV above the saddle. Its own record lists a doubt.", "r²SCAN+rVV10": -0.98, "HSE06-D3(BJ)": -1.1, "rev-vdW-DF2": -0.79, "RPBE": 0.23, "ωB97M-V": -1.03}, {"member": "HfF₄(-111)", "note": "F* + SiCl₂(CH₃)₂ → Cl* + SiFCl(CH₃)₂. Si goes to a terminal F of the same Hf atom.", "r²SCAN+rVV10": -0.15, "HSE06-D3(BJ)": -0.05, "rev-vdW-DF2": 0.12, "RPBE": 1.41, "ωB97M-V": -0.15}, {"member": "HfF₄(100)", "note": "F* + SiCl₂(CH₃)₂ → Cl* + SiFCl(CH₃)₂. Si goes to a terminal F of the same Hf atom.", "r²SCAN+rVV10": -0.06, "HSE06-D3(BJ)": -0.01, "rev-vdW-DF2": 0.12, "RPBE": 1.19, "ωB97M-V": -0.08}, {"member": "HfF₄(100) with one added HfF₄ unit", "note": "F* + SiCl₂(CH₃)₂ → Cl* + SiFCl(CH₃)₂. Si goes to a terminal F of the same Hf atom. Its starting surface lies 0.1 eV above its lowest form. Its own record lists a doubt.", "r²SCAN+rVV10": -0.11, "HSE06-D3(BJ)": -0.06, "rev-vdW-DF2": 0.04, "RPBE": 0.86, "ωB97M-V": -0.12}, {"member": "InF₃(01-12)", "note": "F* + SiCl₂(CH₃)₂ → Cl* + SiFCl(CH₃)₂. Si goes to a bridging F of the same In atom. The Si–F bond forms before the path's start. A rough scan in DFT found no higher saddle on the way into that adduct.", "r²SCAN+rVV10": -0.28, "HSE06-D3(BJ)": -0.3, "rev-vdW-DF2": -0.21, "RPBE": 0.62, "ωB97M-V": -0.26}, {"member": "LaF₃(0001)", "note": "F* + SiCl₂(CH₃)₂ → Cl* + SiFCl(CH₃)₂. Si goes to a bridging F that isn't bonded to that La atom. Its own record lists a doubt.", "r²SCAN+rVV10": -0.06, "HSE06-D3(BJ)": -0.13, "rev-vdW-DF2": 0.09, "RPBE": 1.16, "ωB97M-V": -0.1}, {"member": "LiF(100)", "note": "F* + SiCl₂(CH₃)₂ → Cl* + SiFCl(CH₃)₂. Si goes to a bridging F that isn't bonded to that Li atom. In r²SCAN+rVV10 this path's own products lie 1.0 eV above the saddle. Its path ends far above the lowest product."}, {"member": "MgF₂(110)", "note": "F* + SiCl₂(CH₃)₂ → Cl* + SiFCl(CH₃)₂. Si goes to a bridging F that isn't bonded to that Mg atom. Once the gas had left, the ligand moved to another atom.", "r²SCAN+rVV10": -0.15, "HSE06-D3(BJ)": -0.18, "rev-vdW-DF2": -0.03, "RPBE": 0.89, "ωB97M-V": -0.15}, {"member": "ScF₃(100) at its fivefold site", "note": "F* + SiCl₂(CH₃)₂ → Cl* + SiFCl(CH₃)₂. Si goes to a terminal F that isn't bonded to that Sc atom.", "r²SCAN+rVV10": -0.38, "HSE06-D3(BJ)": -0.29, "rev-vdW-DF2": -0.1, "RPBE": 1.14, "ωB97M-V": -0.41}, {"member": "ScF₃(100) at its sixfold site", "note": "F* + SiCl₂(CH₃)₂ → Cl* + SiFCl(CH₃)₂. Si goes to a terminal F of the same Sc atom. In r²SCAN+rVV10 this path's own products lie 0.2 eV above the saddle. Only a part of the step has a saddle."}, {"member": "SnF₄(001)", "note": "F* + SiCl₂(CH₃)₂ → Cl* + SiFCl(CH₃)₂. Si goes to a terminal F of the same Sn atom. The path starts after a move of one of the surface's F, whose barrier is unknown. Its own record lists a doubt.", "r²SCAN+rVV10": 0.33, "HSE06-D3(BJ)": 0.45, "rev-vdW-DF2": 0.36, "RPBE": 1.38, "ωB97M-V": 0.35}, {"member": "YF₃(010)", "note": "F* + SiCl₂(CH₃)₂ → Cl* + SiFCl(CH₃)₂. Si goes to a bridging F of the same Y atom. The Si–F bond is already made at the path's start, so its saddle is only a later part's, and an earlier one may lie higher. No path was converged up to one of its minima, so a higher saddle may lie there. Its own record lists a doubt.", "r²SCAN+rVV10": -0.02, "HSE06-D3(BJ)": -0.11, "rev-vdW-DF2": 0.16, "RPBE": 1.17, "ωB97M-V": -0.05}, {"member": "ZnF₂(110)", "note": "F* + SiCl₂(CH₃)₂ → Cl* + SiFCl(CH₃)₂. Si goes to a bridging F that isn't bonded to that Zn atom.", "r²SCAN+rVV10": -0.26, "HSE06-D3(BJ)": -0.18, "rev-vdW-DF2": -0.1, "RPBE": 0.99, "ωB97M-V": -0.23}, {"member": "ZnF₂(110) with one added ZnF₂ unit", "note": "F* + SiCl₂(CH₃)₂ → Cl* + SiFCl(CH₃)₂. Si goes to a bridging F of the same Zn atom. In r²SCAN+rVV10 this path's own products lie 0.4 eV above the saddle. Its own record lists a doubt.", "r²SCAN+rVV10": -0.88, "HSE06-D3(BJ)": -0.79, "rev-vdW-DF2": -0.7, "RPBE": 0.33, "ωB97M-V": -0.82}, {"member": "amorphous AlF₃", "note": "F* + SiCl₂(CH₃)₂ → Cl* + SiFCl(CH₃)₂. Si goes to a terminal F of the same Al atom. No path was converged up to one of its minima, so a higher saddle may lie there. Its own record lists a doubt.", "r²SCAN+rVV10": 0.24, "HSE06-D3(BJ)": 0.31, "rev-vdW-DF2": 0.31, "RPBE": 1.02, "ωB97M-V": 0.24}, {"member": "amorphous AlOF", "note": "F* + SiCl₂(CH₃)₂ → Cl* + SiFCl(CH₃)₂. Si goes to a bridging F of the same Al atom. No path was converged up to one of its minima, so a higher saddle may lie there. Its starting surface lies 0.2 eV above its lowest form. Its own record lists a doubt.", "r²SCAN+rVV10": 0.44, "HSE06-D3(BJ)": 0.42, "rev-vdW-DF2": 0.52, "RPBE": 1.74, "ωB97M-V": 0.37}, {"member": "amorphous Al₂O₃ with 7.2 F per nm²", "note": "F* + SiCl₂(CH₃)₂ → Cl* + SiFCl(CH₃)₂. Si goes to a terminal F of the same Al atom. It's on the prepared surface, which can rebuild to a lower form. Its own record lists a doubt.", "r²SCAN+rVV10": 0.01, "HSE06-D3(BJ)": -0.01, "rev-vdW-DF2": 0.1, "RPBE": 0.85, "ωB97M-V": 0.02}, {"member": "amorphous GaF₃", "note": "F* + SiCl₂(CH₃)₂ → Cl* + SiFCl(CH₃)₂. Si goes to a terminal F of the same Ga atom. Its own record lists a doubt.", "r²SCAN+rVV10": -0.33, "HSE06-D3(BJ)": -0.25, "rev-vdW-DF2": -0.24, "RPBE": 0.6, "ωB97M-V": -0.31}, {"member": "amorphous HfF₄", "note": "F* + SiCl₂(CH₃)₂ → Cl* + SiFCl(CH₃)₂. Si goes to a terminal F of the same Hf atom. Its own record lists a doubt.", "r²SCAN+rVV10": -0.14, "HSE06-D3(BJ)": -0.13, "rev-vdW-DF2": 0.0, "RPBE": 0.95, "ωB97M-V": -0.13}, {"member": "amorphous HfOF₂", "note": "F* + SiCl₂(CH₃)₂ → Cl* + SiFCl(CH₃)₂. Si goes to a terminal F of the same Hf atom. Its starting surface lies 0.2 eV above its lowest form. Its own record lists a doubt.", "r²SCAN+rVV10": 0.12, "HSE06-D3(BJ)": 0.15, "rev-vdW-DF2": 0.24, "RPBE": 1.03, "ωB97M-V": 0.09}, {"member": "amorphous HfO₂ with 6.7 F per nm²", "note": "F* + SiCl₂(CH₃)₂ → Cl* + SiFCl(CH₃)₂. Si goes to a terminal F of the same Hf atom. No path was converged up to one of its minima, so a higher saddle may lie there. The whole face can rebuild to a lower form. Its starting surface lies 0.2 eV above its lowest form. Its own record lists a doubt.", "r²SCAN+rVV10": 0.11, "HSE06-D3(BJ)": 0.13, "rev-vdW-DF2": 0.26, "RPBE": 0.98, "ωB97M-V": 0.09}, {"member": "amorphous SiO₂ with 4.1 F per nm²", "note": "F* + SiCl₂(CH₃)₂ → Cl* + SiFCl(CH₃)₂. Si goes to a terminal F of the same Si atom. It's on the prepared surface, which can rebuild to a lower form. Its own record lists a doubt.", "r²SCAN+rVV10": 1.34, "CCSD(T) on a cluster": 1.53, "HSE06-D3(BJ)": 1.32, "rev-vdW-DF2": 1.33, "RPBE": 2.27, "ωB97M-V": 1.32}, {"member": "amorphous ZrF₄", "note": "F* + SiCl₂(CH₃)₂ → Cl* + SiFCl(CH₃)₂. Si goes to a terminal F of the same Zr atom. Its own record lists a doubt.", "r²SCAN+rVV10": 0.1, "HSE06-D3(BJ)": 0.14, "rev-vdW-DF2": 0.23, "RPBE": 1.05, "ωB97M-V": 0.12}, {"member": "fluorinated anatase TiO₂(101), with 10.3 F per nm²", "note": "F* + SiCl₂(CH₃)₂ → Cl* + SiFCl(CH₃)₂. Si goes to a terminal F of the same Ti atom. Its own record lists a doubt.", "r²SCAN+rVV10": 0.9, "HSE06-D3(BJ)": 0.92, "rev-vdW-DF2": 0.96, "RPBE": 2.0}, {"member": "fluorinated bixbyite In₂O₃(111), with 3.4 F per nm²", "note": "F* + SiCl₂(CH₃)₂ → Cl* + SiFCl(CH₃)₂. Si goes to a bridging F of the same In atom. Its own record lists a doubt.", "r²SCAN+rVV10": 0.3, "HSE06-D3(BJ)": 0.24, "rev-vdW-DF2": 0.48, "RPBE": 1.69, "ωB97M-V": 0.27}, {"member": "fluorinated bixbyite Y₂O₃(111), with 3.1 F per nm²", "note": "F* + SiCl₂(CH₃)₂ → Cl* + SiFCl(CH₃)₂. Si goes to a bridging F of the same Y atom. Its own record lists a doubt.", "r²SCAN+rVV10": 0.29, "HSE06-D3(BJ)": 0.14, "rev-vdW-DF2": 0.43, "RPBE": 1.51, "ωB97M-V": 0.32}, {"member": "fluorinated monoclinic HfO₂(-111), with 18.3 F per nm²", "note": "F* + SiCl₂(CH₃)₂ → Cl* + SiFCl(CH₃)₂. Si goes to a terminal F of the same Hf atom. In r²SCAN+rVV10 this path's own products lie 0.4 eV above the saddle. It's on the prepared surface, which can rebuild to a lower form. Its own record lists a doubt.", "r²SCAN+rVV10": 0.48, "HSE06-D3(BJ)": 0.44, "rev-vdW-DF2": 0.62, "RPBE": 1.79, "ωB97M-V": 0.4}, {"member": "fluorinated monoclinic ZrO₂(-111), with 18.0 F per nm²", "note": "F* + SiCl₂(CH₃)₂ → Cl* + SiFCl(CH₃)₂. Si goes to a terminal F of the same Zr atom. In r²SCAN+rVV10 this path's own products lie 0.2 eV above the saddle. It's on the prepared surface, which can rebuild to a lower form. Its own record lists a doubt.", "r²SCAN+rVV10": 0.54, "HSE06-D3(BJ)": 0.46, "rev-vdW-DF2": 0.62, "RPBE": 1.71, "ωB97M-V": 0.5}, {"member": "fluorinated wurtzite ZnO(10-10), with 11.9 F per nm²", "note": "F* + SiCl₂(CH₃)₂ → Cl* + SiFCl(CH₃)₂. Si goes to a bridging F of the same Zn atom. The path starts after a move of one of the surface's F, whose barrier is unknown. It's on the prepared surface, which can rebuild to a lower form. Its own record lists a doubt.", "r²SCAN+rVV10": -0.08, "HSE06-D3(BJ)": -0.03, "rev-vdW-DF2": 0.07, "RPBE": 1.1, "ωB97M-V": -0.06}, {"member": "fluorinated α-Al₂O₃(0001), with 10.2 F per nm²", "note": "F* + SiCl₂(CH₃)₂ → Cl* + SiFCl(CH₃)₂. Si goes to a terminal F of the same Al atom. It's on the prepared surface, which can rebuild to a lower form. Its own record lists a doubt.", "r²SCAN+rVV10": -0.27, "HSE06-D3(BJ)": -0.28, "rev-vdW-DF2": -0.15, "RPBE": 0.76, "ωB97M-V": -0.29}, {"member": "fluorinated α-Al₂O₃(0001), with 15.3 F per nm²", "note": "F* + SiCl₂(CH₃)₂ → Cl* + SiFCl(CH₃)₂. Si goes to a bridging F that isn't bonded to that Al atom. The path also pulls the metal atom from its site. In r²SCAN+rVV10 this path's own products lie 0.2 eV above the saddle. Its path ends far above the lowest product."}, {"member": "fluorinated β-Ga₂O₃(010), with 11.6 F per nm²", "note": "F* + SiCl₂(CH₃)₂ → Cl* + SiFCl(CH₃)₂. Si goes to a terminal F that isn't bonded to that Ga atom. Once the gas had left, the ligand moved to another atom. It's on the prepared surface, which can rebuild to a lower form. Its own record lists a doubt.", "r²SCAN+rVV10": -0.8, "HSE06-D3(BJ)": -0.74, "rev-vdW-DF2": -0.55, "RPBE": 0.73, "ωB97M-V": -0.8}, {"member": "α-AlF₃(01-12) at its fivefold site", "note": "F* + SiCl₂(CH₃)₂ → Cl* + SiFCl(CH₃)₂. Si goes to a terminal F that isn't bonded to that Al atom. In r²SCAN+rVV10 this path's own products lie 0.6 eV above the saddle. Once the gas had left, the ligand moved to another atom.", "r²SCAN+rVV10": -0.7, "HSE06-D3(BJ)": -0.58, "rev-vdW-DF2": -0.49, "RPBE": 0.64, "ωB97M-V": -0.68}, {"member": "α-AlF₃(01-12) at its sixfold site", "note": "No reliable value was found."}, {"member": "α-AlF₃(01-12) with one added AlF₃ unit", "note": "F* + SiCl₂(CH₃)₂ → Cl* + SiFCl(CH₃)₂. Si goes to a terminal F of the same Al atom. Its own record lists a doubt.", "r²SCAN+rVV10": 0.7, "HSE06-D3(BJ)": 0.75, "rev-vdW-DF2": 0.74, "RPBE": 1.29, "ωB97M-V": 0.7}, {"member": "α-AlF₃(11-20)", "note": "F* + SiCl₂(CH₃)₂ → Cl* + SiFCl(CH₃)₂. Si goes to a terminal F of the same Al atom. In r²SCAN+rVV10 this path's own products lie 0.5 eV above the saddle.", "r²SCAN+rVV10": -0.65, "HSE06-D3(BJ)": -0.55, "rev-vdW-DF2": -0.41, "RPBE": 0.71, "ωB97M-V": -0.61}, {"member": "α-cristobalite SiO₂(101) with 4.9 F per nm²", "note": "F* + SiCl₂(CH₃)₂ → Cl* + SiFCl(CH₃)₂. Si goes to a terminal F of the same Si atom.", "r²SCAN+rVV10": 1.51, "CCSD(T) on a cluster": 1.68, "HSE06-D3(BJ)": 1.49, "rev-vdW-DF2": 1.5, "RPBE": 2.32, "ωB97M-V": 1.47}, {"member": "β-PbF₂(111)", "note": "F* + SiCl₂(CH₃)₂ → Cl* + SiFCl(CH₃)₂. Si goes to a bridging F that isn't bonded to that Pb atom. Another pose relaxed to a reacted state, so there may be an easier way. With a first anionic ligand this site rebuilds locally, which in three cases gained only 0.1 to 0.2 eV in r²SCAN+rVV10. The other methods probably differ mostly over that, and not over the exchange. The vacancy rebuilds likewise. It's on the prepared surface, which can rebuild to a lower form. Its own record lists a doubt.", "r²SCAN+rVV10": -0.27, "HSE06-D3(BJ)": -0.26, "rev-vdW-DF2": -0.04, "RPBE": 1.0, "ωB97M-V": -0.3}, {"member": "β-Si₃N₄(0001) with 6.0 F and 6.0 NH per nm²", "note": "F* + SiCl₂(CH₃)₂ → Cl* + SiFCl(CH₃)₂. Si goes to a terminal F of the same Si atom. Its own record lists a doubt.", "r²SCAN+rVV10": 1.79, "CCSD(T) on a cluster": 1.88, "HSE06-D3(BJ)": 1.73, "rev-vdW-DF2": 1.77, "RPBE": 3.03, "ωB97M-V": 1.72}, {"member": "β-ZrF₄(-111)", "note": "F* + SiCl₂(CH₃)₂ → Cl* + SiFCl(CH₃)₂. Si goes to a terminal F of the same Zr atom. Its own record lists a doubt.", "r²SCAN+rVV10": 0.31, "HSE06-D3(BJ)": 0.36, "rev-vdW-DF2": 0.44, "RPBE": 1.2, "ωB97M-V": 0.34}, {"member": "β-ZrF₄(100)", "note": "F* + SiCl₂(CH₃)₂ → Cl* + SiFCl(CH₃)₂. Si goes to a terminal F that isn't bonded to that Zr atom. Its own record lists a doubt.", "r²SCAN+rVV10": 0.05, "HSE06-D3(BJ)": 0.12, "rev-vdW-DF2": 0.28, "RPBE": 1.57, "ωB97M-V": 0.04}, {"member": "β-ZrF₄(100) with one added ZrF₄ unit", "note": "F* + SiCl₂(CH₃)₂ → Cl* + SiFCl(CH₃)₂. Si goes to a terminal F of the same Zr atom. Its starting surface lies 0.1 eV above its lowest form. Its own record lists a doubt.", "r²SCAN+rVV10": -0.04, "HSE06-D3(BJ)": 0.01, "rev-vdW-DF2": 0.1, "RPBE": 0.92, "ωB97M-V": -0.02}], "agreement": {"margin": 0.03, "all methods but RPBE and CCSD(T) on a cluster": {"on_each_member's_sign": {"agree": 30, "disagree": 8, "too_close_to_tell": 3}, "on_each_pair's_order": {"agree": 727, "disagree": 32, "too_close_to_tell": 61}}, "all methods": {"on_each_member's_sign": {"agree": 18, "disagree": 22, "too_close_to_tell": 1}, "on_each_pair's_order": {"agree": 637, "disagree": 120, "too_close_to_tell": 63}}, "HSE06-D3(BJ) against r²SCAN+rVV10": {"on_each_member's_sign": {"agree": 35, "disagree": 0, "too_close_to_tell": 6}, "on_each_pair's_order": {"agree": 746, "disagree": 14, "too_close_to_tell": 60}, "mean_difference": 0.0178, "mean_absolute_difference_as_percent_of_the_mean_size": 15.2, "mean_absolute_difference_in_changes_between_members_as_percent_of_their_mean_size": 13.1}, "rev-vdW-DF2 against r²SCAN+rVV10": {"on_each_member's_sign": {"agree": 30, "disagree": 6, "too_close_to_tell": 5}, "on_each_pair's_order": {"agree": 763, "disagree": 8, "too_close_to_tell": 49}, "mean_difference": 0.139, "mean_absolute_difference_as_percent_of_the_mean_size": 33.9, "mean_absolute_difference_in_changes_between_members_as_percent_of_their_mean_size": 13.6}, "ωB97M-V against r²SCAN+rVV10": {"on_each_member's_sign": {"agree": 36, "disagree": 0, "too_close_to_tell": 4}, "on_each_pair's_order": {"agree": 734, "disagree": 0, "too_close_to_tell": 46}, "mean_difference": -0.004, "mean_absolute_difference_as_percent_of_the_mean_size": 6.9, "mean_absolute_difference_in_changes_between_members_as_percent_of_their_mean_size": 6.4}, "RPBE against r²SCAN+rVV10": {"on_each_member's_sign": {"agree": 18, "disagree": 20, "too_close_to_tell": 3}, "on_each_pair's_order": {"agree": 666, "disagree": 94, "too_close_to_tell": 60}, "mean_difference": 1.14, "mean_absolute_difference_as_percent_of_the_mean_size": 274.7, "mean_absolute_difference_in_changes_between_members_as_percent_of_their_mean_size": 41.1}, "CCSD(T) on a cluster against r²SCAN+rVV10": {"on_each_member's_sign": {"agree": 3, "disagree": 0}, "on_each_pair's_order": {"agree": 3, "disagree": 0}, "mean_difference": 0.15, "mean_absolute_difference_as_percent_of_the_mean_size": 9.7, "mean_absolute_difference_in_changes_between_members_as_percent_of_their_mean_size": 22.2}}}, {"quantity": "the adsorption energy, in eV", "methods_and_checks": [{"for": ["CaF₂(111)", "GaF₃(01-12) at its fivefold site", "GaF₃(01-12) at its sixfold site", "GaF₃(01-12) with one added GaF₃ unit", "GaN(0001), with three F for every four top Ga atoms", "HfF₄(-111)", "HfF₄(100)", "HfF₄(100) with one added HfF₄ unit", "InF₃(01-12)", "LaF₃(0001)", "LiF(100)", "MgF₂(110)", "ScF₃(100) at its fivefold site", "ScF₃(100) at its sixfold site", "SnF₄(001)", "YF₃(010)", "ZnF₂(110)", "ZnF₂(110) with one added ZnF₂ unit", "amorphous AlF₃", "amorphous AlOF", "amorphous Al₂O₃ with 7.2 F per nm²", "amorphous GaF₃", "amorphous HfF₄", "amorphous HfOF₂", "amorphous HfO₂ with 6.7 F per nm²", "amorphous ZrF₄", "fluorinated anatase TiO₂(101), with 10.3 F per nm²", "fluorinated bixbyite In₂O₃(111), with 3.4 F per nm²", "fluorinated bixbyite Y₂O₃(111), with 3.1 F per nm²", "fluorinated monoclinic HfO₂(-111), with 18.3 F per nm²", "fluorinated monoclinic ZrO₂(-111), with 18.0 F per nm²", "fluorinated wurtzite ZnO(10-10), with 11.9 F per nm²", "fluorinated α-Al₂O₃(0001), with 10.2 F per nm²", "fluorinated α-Al₂O₃(0001), with 15.3 F per nm²", "fluorinated β-Ga₂O₃(010), with 11.6 F per nm²", "α-AlF₃(01-12) at its fivefold site", "α-AlF₃(01-12) at its sixfold site", "α-AlF₃(01-12) with one added AlF₃ unit", "α-AlF₃(11-20)", "β-PbF₂(111)", "β-ZrF₄(-111)", "β-ZrF₄(100)", "β-ZrF₄(100) with one added ZrF₄ unit"], "about": "A model of a step in thermal atomic layer etching. Materials and reagents are varied systematically, so this pair needn't be a known or workable etch. A star marks what is bound to the surface. Each gas is the one written molecule, though some would condense or form dimers, as those of Al and Ga do strongly. Plane-wave PAW DFT on slabs in the DFT code, with no zero-point terms. A learned potential proposed the structures, r²SCAN+rVV10 converged them, and any other method is a single point on those. This sort missed our check against the temperatures at which chlorosilanes begin to exchange Cl for F on fluoride powders, which tests only an order. Over 14 cases, the path's highest point over the free reagent in r²SCAN+rVV10 put 16 of 22 like pairs (73%) in the measured order, where the mark was 75% and chance gives 50%. No other reagent or sort of surface was tested. Si(CH₃)₄, which doesn't react, lay above SiCl₄ on 5 of the 5 fluorides that have both values, where the mark was 5 of 6. No single step's measured barrier was found. RPBE has no dispersion term, so can put a state that dispersion binds, as it does a large adsorbed molecule, far too high. The methods' agreement is therefore also counted without it. A search with twice the effort and another seed led DFT to a highest saddle or a product over 0.1 eV lower in 8 of 28 repeated cases (by up to 1.19 eV), and to another sort of outcome in 3. On bare oxides alone, it found a lower one in 4 of 7. "}, {"for": ["amorphous SiO₂ with 4.1 F per nm²", "α-cristobalite SiO₂(101) with 4.9 F per nm²", "β-Si₃N₄(0001) with 6.0 F and 6.0 NH per nm²"], "about": "A model of a step in thermal atomic layer etching. Materials and reagents are varied systematically, so this pair needn't be a known or workable etch. A star marks what is bound to the surface. Each gas is the one written molecule, though some would condense or form dimers, as those of Al and Ga do strongly. Plane-wave PAW DFT on slabs in the DFT code, with no zero-point terms. A learned potential proposed the structures, r²SCAN+rVV10 converged them, and any other method is a single point on those. This sort missed our check against the temperatures at which chlorosilanes begin to exchange Cl for F on fluoride powders, which tests only an order. Over 14 cases, the path's highest point over the free reagent in r²SCAN+rVV10 put 16 of 22 like pairs (73%) in the measured order, where the mark was 75% and chance gives 50%. No other reagent or sort of surface was tested. Si(CH₃)₄, which doesn't react, lay above SiCl₄ on 5 of the 5 fluorides that have both values, where the mark was 5 of 6. No single step's measured barrier was found. RPBE has no dispersion term, so can put a state that dispersion binds, as it does a large adsorbed molecule, far too high. The methods' agreement is therefore also counted without it. A value “on a cluster” is a hybrid's on the slab, corrected to the named method on a cluster that is cut from it, and so isn't independent of that hybrid's. A search with twice the effort and another seed led DFT to a highest saddle or a product over 0.1 eV lower in 8 of 28 repeated cases (by up to 1.19 eV), and to another sort of outcome in 3. On bare oxides alone, it found a lower one in 4 of 7. "}], "members": [{"member": "CaF₂(111)", "note": "F* + SiCl₂(CH₃)₂ → Cl* + SiFCl(CH₃)₂. Its own record lists a doubt.", "r²SCAN+rVV10": -0.48, "HSE06-D3(BJ)": -0.59, "rev-vdW-DF2": -0.36, "RPBE": 0.35, "ωB97M-V": -0.47}, {"member": "GaF₃(01-12) at its fivefold site", "note": "F* + SiCl₂(CH₃)₂ → Cl* + SiFCl(CH₃)₂. Once the gas had left, the ligand moved to another atom.", "r²SCAN+rVV10": -1.12, "HSE06-D3(BJ)": -0.99, "rev-vdW-DF2": -0.9, "RPBE": 0.13, "ωB97M-V": -1.06}, {"member": "GaF₃(01-12) at its sixfold site", "note": "F* + SiCl₂(CH₃)₂ → Cl* + SiFCl(CH₃)₂. Its own record lists a doubt.", "r²SCAN+rVV10": -1.11, "HSE06-D3(BJ)": -0.99, "rev-vdW-DF2": -0.9, "RPBE": 0.13, "ωB97M-V": -1.06}, {"member": "GaF₃(01-12) with one added GaF₃ unit", "note": "F* + SiCl₂(CH₃)₂ → Cl* + SiFCl(CH₃)₂. Its own record lists a doubt.", "r²SCAN+rVV10": -1.09, "HSE06-D3(BJ)": -0.94, "rev-vdW-DF2": -0.85, "RPBE": 0.3, "ωB97M-V": -1.03}, {"member": "GaN(0001), with three F for every four top Ga atoms", "note": "F* + SiCl₂(CH₃)₂ → Cl* + SiFCl(CH₃)₂. Its own record lists a doubt.", "r²SCAN+rVV10": -1.42, "HSE06-D3(BJ)": -1.77, "rev-vdW-DF2": -1.12, "RPBE": -0.14, "ωB97M-V": -1.36}, {"member": "HfF₄(-111)", "note": "F* + SiCl₂(CH₃)₂ → Cl* + SiFCl(CH₃)₂.", "r²SCAN+rVV10": -0.66, "HSE06-D3(BJ)": -0.59, "rev-vdW-DF2": -0.39, "RPBE": 0.82, "ωB97M-V": -0.64}, {"member": "HfF₄(100)", "note": "F* + SiCl₂(CH₃)₂ → Cl* + SiFCl(CH₃)₂.", "r²SCAN+rVV10": -0.96, "HSE06-D3(BJ)": -0.9, "rev-vdW-DF2": -0.72, "RPBE": 0.37, "ωB97M-V": -0.99}, {"member": "HfF₄(100) with one added HfF₄ unit", "note": "F* + SiCl₂(CH₃)₂ → Cl* + SiFCl(CH₃)₂. Its starting surface lies 0.1 eV above its lowest form. Its own record lists a doubt.", "r²SCAN+rVV10": -0.98, "HSE06-D3(BJ)": -0.93, "rev-vdW-DF2": -0.72, "RPBE": 0.41, "ωB97M-V": -1.0}, {"member": "InF₃(01-12)", "note": "F* + SiCl₂(CH₃)₂ → Cl* + SiFCl(CH₃)₂.", "r²SCAN+rVV10": -0.52, "HSE06-D3(BJ)": -0.49, "rev-vdW-DF2": -0.38, "RPBE": 0.37, "ωB97M-V": -0.5}, {"member": "LaF₃(0001)", "note": "F* + SiCl₂(CH₃)₂ → Cl* + SiFCl(CH₃)₂. Its own record lists a doubt.", "r²SCAN+rVV10": -0.68, "HSE06-D3(BJ)": -0.78, "rev-vdW-DF2": -0.55, "RPBE": 0.27, "ωB97M-V": -0.71}, {"member": "LiF(100)", "note": "F* + SiCl₂(CH₃)₂ → Cl* + SiFCl(CH₃)₂. Its own record lists a doubt.", "r²SCAN+rVV10": -0.4, "HSE06-D3(BJ)": -0.62, "rev-vdW-DF2": -0.31, "RPBE": 0.24, "ωB97M-V": -0.39}, {"member": "MgF₂(110)", "note": "F* + SiCl₂(CH₃)₂ → Cl* + SiFCl(CH₃)₂. Once the gas had left, the ligand moved to another atom.", "r²SCAN+rVV10": -1.05, "HSE06-D3(BJ)": -1.1, "rev-vdW-DF2": -0.88, "RPBE": -0.02, "ωB97M-V": -1.03}, {"member": "ScF₃(100) at its fivefold site", "note": "F* + SiCl₂(CH₃)₂ → Cl* + SiFCl(CH₃)₂.", "r²SCAN+rVV10": -0.98, "HSE06-D3(BJ)": -0.98, "rev-vdW-DF2": -0.8, "RPBE": 0.05, "ωB97M-V": -0.98}, {"member": "ScF₃(100) at its sixfold site", "note": "F* + SiCl₂(CH₃)₂ → Cl* + SiFCl(CH₃)₂. Its own record lists a doubt.", "r²SCAN+rVV10": -0.98, "HSE06-D3(BJ)": -0.98, "rev-vdW-DF2": -0.8, "RPBE": 0.06, "ωB97M-V": -0.98}, {"member": "SnF₄(001)", "note": "F* + SiCl₂(CH₃)₂ → Cl* + SiFCl(CH₃)₂. Its own record lists a doubt.", "r²SCAN+rVV10": -0.4, "HSE06-D3(BJ)": -0.2, "rev-vdW-DF2": -0.54, "RPBE": 0.27, "ωB97M-V": -0.35}, {"member": "YF₃(010)", "note": "F* + SiCl₂(CH₃)₂ → Cl* + SiFCl(CH₃)₂. Its own record lists a doubt.", "r²SCAN+rVV10": -0.61, "HSE06-D3(BJ)": -0.64, "rev-vdW-DF2": -0.45, "RPBE": 0.38, "ωB97M-V": -0.62}, {"member": "ZnF₂(110)", "note": "F* + SiCl₂(CH₃)₂ → Cl* + SiFCl(CH₃)₂.", "r²SCAN+rVV10": -1.15, "HSE06-D3(BJ)": -1.05, "rev-vdW-DF2": -0.91, "RPBE": 0.13, "ωB97M-V": -1.06}, {"member": "ZnF₂(110) with one added ZnF₂ unit", "note": "F* + SiCl₂(CH₃)₂ → Cl* + SiFCl(CH₃)₂. Its own record lists a doubt.", "r²SCAN+rVV10": -1.05, "HSE06-D3(BJ)": -1.03, "rev-vdW-DF2": -0.94, "RPBE": -0.42, "ωB97M-V": -1.0}, {"member": "amorphous AlF₃", "note": "F* + SiCl₂(CH₃)₂ → Cl* + SiFCl(CH₃)₂. Its own record lists a doubt.", "r²SCAN+rVV10": -1.12, "HSE06-D3(BJ)": -1.11, "rev-vdW-DF2": -0.97, "RPBE": -0.2, "ωB97M-V": -1.1}, {"member": "amorphous AlOF", "note": "F* + SiCl₂(CH₃)₂ → Cl* + SiFCl(CH₃)₂. Its starting surface lies 0.2 eV above its lowest form. Its own record lists a doubt.", "r²SCAN+rVV10": -0.82, "HSE06-D3(BJ)": -0.9, "rev-vdW-DF2": -0.7, "RPBE": 0.12, "ωB97M-V": -0.82}, {"member": "amorphous Al₂O₃ with 7.2 F per nm²", "note": "F* + SiCl₂(CH₃)₂ → Cl* + SiFCl(CH₃)₂. It's on the prepared surface, which can rebuild to a lower form. Its own record lists a doubt.", "r²SCAN+rVV10": -0.76, "HSE06-D3(BJ)": -0.87, "rev-vdW-DF2": -0.7, "RPBE": -0.08, "ωB97M-V": -0.78}, {"member": "amorphous GaF₃", "note": "F* + SiCl₂(CH₃)₂ → Cl* + SiFCl(CH₃)₂. Its own record lists a doubt.", "r²SCAN+rVV10": -0.67, "HSE06-D3(BJ)": -0.56, "rev-vdW-DF2": -0.54, "RPBE": 0.24, "ωB97M-V": -0.61}, {"member": "amorphous HfF₄", "note": "F* + SiCl₂(CH₃)₂ → Cl* + SiFCl(CH₃)₂. Its own record lists a doubt.", "r²SCAN+rVV10": -0.78, "HSE06-D3(BJ)": -0.8, "rev-vdW-DF2": -0.65, "RPBE": 0.05, "ωB97M-V": -0.76}, {"member": "amorphous HfOF₂", "note": "F* + SiCl₂(CH₃)₂ → Cl* + SiFCl(CH₃)₂. Its starting surface lies 0.2 eV above its lowest form. Its own record lists a doubt.", "r²SCAN+rVV10": -0.86, "HSE06-D3(BJ)": -0.92, "rev-vdW-DF2": -0.7, "RPBE": 0.13, "ωB97M-V": -0.9}, {"member": "amorphous HfO₂ with 6.7 F per nm²", "note": "F* + SiCl₂(CH₃)₂ → Cl* + SiFCl(CH₃)₂. The whole face can rebuild to a lower form. Its starting surface lies 0.2 eV above its lowest form. Its own record lists a doubt.", "r²SCAN+rVV10": -0.98, "HSE06-D3(BJ)": -1.14, "rev-vdW-DF2": -0.81, "RPBE": 0.17, "ωB97M-V": -1.06}, {"member": "amorphous SiO₂ with 4.1 F per nm²", "note": "F* + SiCl₂(CH₃)₂ → Cl* + SiFCl(CH₃)₂. It's on the prepared surface, which can rebuild to a lower form. Its own record lists a doubt.", "r²SCAN+rVV10": -0.55, "CCSD(T) on a cluster": -0.58, "HSE06-D3(BJ)": -0.65, "rev-vdW-DF2": -0.47, "RPBE": 0.44, "ωB97M-V": -0.59}, {"member": "amorphous ZrF₄", "note": "F* + SiCl₂(CH₃)₂ → Cl* + SiFCl(CH₃)₂. Its own record lists a doubt.", "r²SCAN+rVV10": -0.61, "HSE06-D3(BJ)": -0.57, "rev-vdW-DF2": -0.42, "RPBE": 0.48, "ωB97M-V": -0.6}, {"member": "fluorinated anatase TiO₂(101), with 10.3 F per nm²", "note": "F* + SiCl₂(CH₃)₂ → Cl* + SiFCl(CH₃)₂. Its own record lists a doubt.", "r²SCAN+rVV10": -0.37, "HSE06-D3(BJ)": -0.48, "rev-vdW-DF2": -0.3, "RPBE": 0.24}, {"member": "fluorinated bixbyite In₂O₃(111), with 3.4 F per nm²", "note": "F* + SiCl₂(CH₃)₂ → Cl* + SiFCl(CH₃)₂. Its own record lists a doubt.", "r²SCAN+rVV10": -0.85, "HSE06-D3(BJ)": -0.94, "rev-vdW-DF2": -0.7, "RPBE": 0.15, "ωB97M-V": -0.87}, {"member": "fluorinated bixbyite Y₂O₃(111), with 3.1 F per nm²", "note": "F* + SiCl₂(CH₃)₂ → Cl* + SiFCl(CH₃)₂. Its own record lists a doubt. ", "r²SCAN+rVV10": -0.83, "HSE06-D3(BJ)": -1.06, "rev-vdW-DF2": -0.73, "RPBE": 0.02, "ωB97M-V": -0.86}, {"member": "fluorinated monoclinic HfO₂(-111), with 18.3 F per nm²", "note": "F* + SiCl₂(CH₃)₂ → Cl* + SiFCl(CH₃)₂. It's on the prepared surface, which can rebuild to a lower form. Its own record lists a doubt.", "r²SCAN+rVV10": -0.57, "HSE06-D3(BJ)": -0.7, "rev-vdW-DF2": -0.44, "RPBE": 0.33, "ωB97M-V": -0.6}, {"member": "fluorinated monoclinic ZrO₂(-111), with 18.0 F per nm²", "note": "F* + SiCl₂(CH₃)₂ → Cl* + SiFCl(CH₃)₂. It's on the prepared surface, which can rebuild to a lower form. Its own record lists a doubt.", "r²SCAN+rVV10": -0.56, "HSE06-D3(BJ)": -0.73, "rev-vdW-DF2": -0.46, "RPBE": 0.3, "ωB97M-V": -0.61}, {"member": "fluorinated wurtzite ZnO(10-10), with 11.9 F per nm²", "note": "F* + SiCl₂(CH₃)₂ → Cl* + SiFCl(CH₃)₂. It's on the prepared surface, which can rebuild to a lower form. Its own record lists a doubt.", "r²SCAN+rVV10": -0.68, "HSE06-D3(BJ)": -0.66, "rev-vdW-DF2": -0.48, "RPBE": 0.46, "ωB97M-V": -0.67}, {"member": "fluorinated α-Al₂O₃(0001), with 10.2 F per nm²", "note": "F* + SiCl₂(CH₃)₂ → Cl* + SiFCl(CH₃)₂. It's on the prepared surface, which can rebuild to a lower form. Its own record lists a doubt.", "r²SCAN+rVV10": -0.68, "HSE06-D3(BJ)": -0.71, "rev-vdW-DF2": -0.56, "RPBE": 0.22, "ωB97M-V": -0.7}, {"member": "fluorinated α-Al₂O₃(0001), with 15.3 F per nm²", "note": "F* + SiCl₂(CH₃)₂ → Cl* + SiFCl(CH₃)₂. Its own record lists a doubt.", "r²SCAN+rVV10": -0.32, "HSE06-D3(BJ)": -0.43, "rev-vdW-DF2": -0.28, "RPBE": 0.18, "ωB97M-V": -0.35}, {"member": "fluorinated β-Ga₂O₃(010), with 11.6 F per nm²", "note": "F* + SiCl₂(CH₃)₂ → Cl* + SiFCl(CH₃)₂. Once the gas had left, the ligand moved to another atom. It's on the prepared surface, which can rebuild to a lower form. Its own record lists a doubt.", "r²SCAN+rVV10": -0.97, "HSE06-D3(BJ)": -0.91, "rev-vdW-DF2": -0.74, "RPBE": 0.28, "ωB97M-V": -0.94}, {"member": "α-AlF₃(01-12) at its fivefold site", "note": "F* + SiCl₂(CH₃)₂ → Cl* + SiFCl(CH₃)₂. Once the gas had left, the ligand moved to another atom.", "r²SCAN+rVV10": -1.02, "HSE06-D3(BJ)": -0.96, "rev-vdW-DF2": -0.84, "RPBE": 0.09, "ωB97M-V": -1.0}, {"member": "α-AlF₃(01-12) at its sixfold site", "note": "F* + SiCl₂(CH₃)₂ → Cl* + SiFCl(CH₃)₂. Its own record lists a doubt.", "r²SCAN+rVV10": -1.02, "HSE06-D3(BJ)": -0.97, "rev-vdW-DF2": -0.84, "RPBE": 0.09, "ωB97M-V": -1.0}, {"member": "α-AlF₃(01-12) with one added AlF₃ unit", "note": "F* + SiCl₂(CH₃)₂ → Cl* + SiFCl(CH₃)₂. Its own record lists a doubt.", "r²SCAN+rVV10": -0.96, "HSE06-D3(BJ)": -0.91, "rev-vdW-DF2": -0.79, "RPBE": 0.25, "ωB97M-V": -0.95}, {"member": "α-AlF₃(11-20)", "note": "F* + SiCl₂(CH₃)₂ → Cl* + SiFCl(CH₃)₂.", "r²SCAN+rVV10": -1.18, "HSE06-D3(BJ)": -1.09, "rev-vdW-DF2": -0.94, "RPBE": 0.06, "ωB97M-V": -1.15}, {"member": "α-cristobalite SiO₂(101) with 4.9 F per nm²", "note": "F* + SiCl₂(CH₃)₂ → Cl* + SiFCl(CH₃)₂.", "r²SCAN+rVV10": -0.41, "CCSD(T) on a cluster": -0.42, "HSE06-D3(BJ)": -0.45, "rev-vdW-DF2": -0.34, "RPBE": 0.23, "ωB97M-V": -0.43}, {"member": "β-PbF₂(111)", "note": "F* + SiCl₂(CH₃)₂ → Cl* + SiFCl(CH₃)₂. The gas is bound as an adduct, by its Si to the surface's F. With a first anionic ligand this site rebuilds locally, which in three cases gained only 0.1 to 0.2 eV in r²SCAN+rVV10. The other methods probably differ mostly over that, and not over the exchange. The vacancy rebuilds likewise. It's on the prepared surface, which can rebuild to a lower form. Its own record lists a doubt.", "r²SCAN+rVV10": -0.71, "HSE06-D3(BJ)": -0.79, "rev-vdW-DF2": -0.41, "RPBE": 0.57, "ωB97M-V": -0.69}, {"member": "β-Si₃N₄(0001) with 6.0 F and 6.0 NH per nm²", "note": "F* + SiCl₂(CH₃)₂ → Cl* + SiFCl(CH₃)₂. Its own record lists a doubt.", "r²SCAN+rVV10": -0.42, "CCSD(T) on a cluster": -0.45, "HSE06-D3(BJ)": -0.49, "rev-vdW-DF2": -0.35, "RPBE": 0.24, "ωB97M-V": -0.46}, {"member": "β-ZrF₄(-111)", "note": "F* + SiCl₂(CH₃)₂ → Cl* + SiFCl(CH₃)₂. Its own record lists a doubt.", "r²SCAN+rVV10": -0.7, "HSE06-D3(BJ)": -0.7, "rev-vdW-DF2": -0.51, "RPBE": 0.49, "ωB97M-V": -0.72}, {"member": "β-ZrF₄(100)", "note": "F* + SiCl₂(CH₃)₂ → Cl* + SiFCl(CH₃)₂. Its own record lists a doubt.", "r²SCAN+rVV10": -0.89, "HSE06-D3(BJ)": -0.85, "rev-vdW-DF2": -0.67, "RPBE": 0.42, "ωB97M-V": -0.91}, {"member": "β-ZrF₄(100) with one added ZrF₄ unit", "note": "F* + SiCl₂(CH₃)₂ → Cl* + SiFCl(CH₃)₂. Its starting surface lies 0.1 eV above its lowest form. Its own record lists a doubt.", "r²SCAN+rVV10": -0.92, "HSE06-D3(BJ)": -0.9, "rev-vdW-DF2": -0.69, "RPBE": 0.43, "ωB97M-V": -0.94}], "agreement": {"margin": 0.03, "all methods but RPBE and CCSD(T) on a cluster": {"on_each_member's_sign": {"agree": 46, "disagree": 0}, "on_each_pair's_order": {"agree": 785, "disagree": 83, "too_close_to_tell": 167}}, "all methods": {"on_each_member's_sign": {"agree": 4, "disagree": 40, "too_close_to_tell": 2}, "on_each_pair's_order": {"agree": 559, "disagree": 320, "too_close_to_tell": 156}}, "HSE06-D3(BJ) against r²SCAN+rVV10": {"on_each_member's_sign": {"agree": 46, "disagree": 0}, "on_each_pair's_order": {"agree": 830, "disagree": 55, "too_close_to_tell": 150}, "mean_difference": -0.0211, "mean_absolute_difference_as_percent_of_the_mean_size": 10.7, "mean_absolute_difference_in_changes_between_members_as_percent_of_their_mean_size": 40.6}, "rev-vdW-DF2 against r²SCAN+rVV10": {"on_each_member's_sign": {"agree": 46, "disagree": 0}, "on_each_pair's_order": {"agree": 872, "disagree": 25, "too_close_to_tell": 138}, "mean_difference": 0.159, "mean_absolute_difference_as_percent_of_the_mean_size": 20.6, "mean_absolute_difference_in_changes_between_members_as_percent_of_their_mean_size": 28.5}, "ωB97M-V against r²SCAN+rVV10": {"on_each_member's_sign": {"agree": 45, "disagree": 0}, "on_each_pair's_order": {"agree": 867, "disagree": 3, "too_close_to_tell": 120}, "mean_difference": 0.004, "mean_absolute_difference_as_percent_of_the_mean_size": 3.6, "mean_absolute_difference_in_changes_between_members_as_percent_of_their_mean_size": 13.8}, "RPBE against r²SCAN+rVV10": {"on_each_member's_sign": {"agree": 4, "disagree": 40, "too_close_to_tell": 2}, "on_each_pair's_order": {"agree": 600, "disagree": 283, "too_close_to_tell": 152}, "mean_difference": 1.02, "mean_absolute_difference_as_percent_of_the_mean_size": 127.4, "mean_absolute_difference_in_changes_between_members_as_percent_of_their_mean_size": 95.1}, "CCSD(T) on a cluster against r²SCAN+rVV10": {"on_each_member's_sign": {"agree": 3, "disagree": 0}, "on_each_pair's_order": {"agree": 2, "disagree": 0, "too_close_to_tell": 1}, "mean_difference": -0.0233, "mean_absolute_difference_as_percent_of_the_mean_size": 5.1, "mean_absolute_difference_in_changes_between_members_as_percent_of_their_mean_size": 14.3}}}, {"quantity": "the reaction energy, in eV", "methods_and_checks": [{"for": ["CaF₂(111)", "GaF₃(01-12) at its fivefold site", "GaF₃(01-12) at its sixfold site", "GaF₃(01-12) with one added GaF₃ unit", "GaN(0001), with three F for every four top Ga atoms", "HfF₄(-111)", "HfF₄(100)", "HfF₄(100) with one added HfF₄ unit", "InF₃(01-12)", "LaF₃(0001)", "LiF(100)", "MgF₂(110)", "ScF₃(100) at its fivefold site", "ScF₃(100) at its sixfold site", "SnF₄(001)", "YF₃(010)", "ZnF₂(110)", "ZnF₂(110) with one added ZnF₂ unit", "amorphous AlF₃", "amorphous AlOF", "amorphous Al₂O₃ with 7.2 F per nm²", "amorphous GaF₃", "amorphous HfF₄", "amorphous HfOF₂", "amorphous HfO₂ with 6.7 F per nm²", "amorphous ZrF₄", "fluorinated anatase TiO₂(101), with 10.3 F per nm²", "fluorinated bixbyite In₂O₃(111), with 3.4 F per nm²", "fluorinated bixbyite Y₂O₃(111), with 3.1 F per nm²", "fluorinated monoclinic HfO₂(-111), with 18.3 F per nm²", "fluorinated monoclinic ZrO₂(-111), with 18.0 F per nm²", "fluorinated wurtzite ZnO(10-10), with 11.9 F per nm²", "fluorinated α-Al₂O₃(0001), with 10.2 F per nm²", "fluorinated α-Al₂O₃(0001), with 15.3 F per nm²", "fluorinated β-Ga₂O₃(010), with 11.6 F per nm²", "α-AlF₃(01-12) at its fivefold site", "α-AlF₃(01-12) at its sixfold site", "α-AlF₃(01-12) with one added AlF₃ unit", "α-AlF₃(11-20)", "β-PbF₂(111)", "β-ZrF₄(-111)", "β-ZrF₄(100)", "β-ZrF₄(100) with one added ZrF₄ unit"], "about": "A model of a step in thermal atomic layer etching. Materials and reagents are varied systematically, so this pair needn't be a known or workable etch. A star marks what is bound to the surface. Each gas is the one written molecule, though some would condense or form dimers, as those of Al and Ga do strongly. Plane-wave PAW DFT on slabs in the DFT code, with no zero-point terms. A learned potential proposed the structures, r²SCAN+rVV10 converged them, and any other method is a single point on those. This sort missed our check against the temperatures at which chlorosilanes begin to exchange Cl for F on fluoride powders, which tests only an order. Over 14 cases, the path's highest point over the free reagent in r²SCAN+rVV10 put 16 of 22 like pairs (73%) in the measured order, where the mark was 75% and chance gives 50%. No other reagent or sort of surface was tested. Si(CH₃)₄, which doesn't react, lay above SiCl₄ on 5 of the 5 fluorides that have both values, where the mark was 5 of 6. No single step's measured barrier was found. RPBE has no dispersion term, so can put a state that dispersion binds, as it does a large adsorbed molecule, far too high. The methods' agreement is therefore also counted without it. A search with twice the effort and another seed led DFT to a highest saddle or a product over 0.1 eV lower in 8 of 28 repeated cases (by up to 1.19 eV), and to another sort of outcome in 3. On bare oxides alone, it found a lower one in 4 of 7. "}, {"for": ["amorphous SiO₂ with 4.1 F per nm²", "α-cristobalite SiO₂(101) with 4.9 F per nm²", "β-Si₃N₄(0001) with 6.0 F and 6.0 NH per nm²"], "about": "A model of a step in thermal atomic layer etching. Materials and reagents are varied systematically, so this pair needn't be a known or workable etch. A star marks what is bound to the surface. Each gas is the one written molecule, though some would condense or form dimers, as those of Al and Ga do strongly. Plane-wave PAW DFT on slabs in the DFT code, with no zero-point terms. A learned potential proposed the structures, r²SCAN+rVV10 converged them, and any other method is a single point on those. This sort missed our check against the temperatures at which chlorosilanes begin to exchange Cl for F on fluoride powders, which tests only an order. Over 14 cases, the path's highest point over the free reagent in r²SCAN+rVV10 put 16 of 22 like pairs (73%) in the measured order, where the mark was 75% and chance gives 50%. No other reagent or sort of surface was tested. Si(CH₃)₄, which doesn't react, lay above SiCl₄ on 5 of the 5 fluorides that have both values, where the mark was 5 of 6. No single step's measured barrier was found. RPBE has no dispersion term, so can put a state that dispersion binds, as it does a large adsorbed molecule, far too high. The methods' agreement is therefore also counted without it. A value “on a cluster” is a hybrid's on the slab, corrected to the named method on a cluster that is cut from it, and so isn't independent of that hybrid's. A search with twice the effort and another seed led DFT to a highest saddle or a product over 0.1 eV lower in 8 of 28 repeated cases (by up to 1.19 eV), and to another sort of outcome in 3. On bare oxides alone, it found a lower one in 4 of 7. "}], "members": [{"member": "CaF₂(111)", "note": "F* + SiCl₂(CH₃)₂ → Cl* + SiFCl(CH₃)₂. Its own record lists a doubt.", "r²SCAN+rVV10": -0.66, "HSE06-D3(BJ)": -0.7, "rev-vdW-DF2": -0.54, "RPBE": -0.4, "ωB97M-V": -0.66}, {"member": "GaF₃(01-12) at its fivefold site", "note": "F* + SiCl₂(CH₃)₂ → Cl* + SiFCl(CH₃)₂. Once the gas had left, the ligand moved to another atom. A first search with the ligand held on the reacting atom put it 0.2 eV higher in r²SCAN+rVV10.", "r²SCAN+rVV10": -0.68, "HSE06-D3(BJ)": -0.69, "rev-vdW-DF2": -0.66, "RPBE": -0.53, "ωB97M-V": -0.72}, {"member": "GaF₃(01-12) at its sixfold site", "note": "F* + SiCl₂(CH₃)₂ → Cl* + SiFCl(CH₃)₂. Its own record lists a doubt.", "r²SCAN+rVV10": -0.68, "HSE06-D3(BJ)": -0.68, "rev-vdW-DF2": -0.66, "RPBE": -0.53, "ωB97M-V": -0.71}, {"member": "GaF₃(01-12) with one added GaF₃ unit", "note": "F* + SiCl₂(CH₃)₂ → Cl* + SiFCl(CH₃)₂. The surface after is in the lowest form that was found with the ligand on that atom, and not the path's own. Its own record lists a doubt.", "r²SCAN+rVV10": -0.78, "rev-vdW-DF2": -0.76, "RPBE": -0.74, "HSE06-D3(BJ)": -0.79, "ωB97M-V": -0.81}, {"member": "GaN(0001), with three F for every four top Ga atoms", "note": "F* + SiCl₂(CH₃)₂ → Cl* + SiFCl(CH₃)₂. The surface after is in the lowest form that was found with the ligand on that atom, and not the path's own. In that form, a ligand is mainly bonded to a neighbouring Ga atom. Its own record lists a doubt.", "r²SCAN+rVV10": -0.92, "rev-vdW-DF2": -0.89, "RPBE": -0.72, "HSE06-D3(BJ)": -1.02, "ωB97M-V": -0.92}, {"member": "HfF₄(-111)", "note": "F* + SiCl₂(CH₃)₂ → Cl* + SiFCl(CH₃)₂.", "r²SCAN+rVV10": -0.26, "HSE06-D3(BJ)": -0.26, "rev-vdW-DF2": -0.2, "RPBE": -0.09, "ωB97M-V": -0.26}, {"member": "HfF₄(100)", "note": "F* + SiCl₂(CH₃)₂ → Cl* + SiFCl(CH₃)₂.", "r²SCAN+rVV10": -0.23, "HSE06-D3(BJ)": -0.22, "rev-vdW-DF2": -0.17, "RPBE": -0.05, "ωB97M-V": -0.23}, {"member": "HfF₄(100) with one added HfF₄ unit", "note": "F* + SiCl₂(CH₃)₂ → Cl* + SiFCl(CH₃)₂. The surfaces before and after are each in the lowest form that was found with the ligand on that atom, and not the path's own. Any moves count from a rebuilt surface, 0.09 eV below the prepared one in r²SCAN+rVV10, in which the Hf atom has 6 F as neighbours. r²SCAN+rVV10 chose those forms, and in rev-vdW-DF2, RPBE and HSE06-D3(BJ) the path's own starting surface is lower, and in rev-vdW-DF2 and RPBE the path's own product is lower. Its own record lists a doubt.", "r²SCAN+rVV10": -0.25, "rev-vdW-DF2": -0.18, "RPBE": -0.12, "HSE06-D3(BJ)": -0.23, "ωB97M-V": -0.23}, {"member": "InF₃(01-12)", "note": "F* + SiCl₂(CH₃)₂ → Cl* + SiFCl(CH₃)₂.", "r²SCAN+rVV10": -0.79, "HSE06-D3(BJ)": -0.81, "rev-vdW-DF2": -0.77, "RPBE": -0.62, "ωB97M-V": -0.79}, {"member": "LaF₃(0001)", "note": "F* + SiCl₂(CH₃)₂ → Cl* + SiFCl(CH₃)₂. The surface after is in the lowest form that was found with the ligand on that atom, and not the path's own. Its own record lists a doubt.", "r²SCAN+rVV10": -0.63, "rev-vdW-DF2": -0.53, "RPBE": -0.34, "HSE06-D3(BJ)": -0.67, "ωB97M-V": -0.67}, {"member": "LiF(100)", "note": "F* + SiCl₂(CH₃)₂ → Cl* + SiFCl(CH₃)₂. The surface after is in the lowest form that was found with the ligand on that atom, and not the path's own. Its own record lists a doubt.", "r²SCAN+rVV10": -0.18, "rev-vdW-DF2": -0.06, "RPBE": 0.04, "HSE06-D3(BJ)": -0.28, "ωB97M-V": -0.2}, {"member": "MgF₂(110)", "note": "F* + SiCl₂(CH₃)₂ → Cl* + SiFCl(CH₃)₂. Once the gas had left, the ligand moved to another atom. A first search with the ligand held on the reacting atom put it 0.5 eV higher in r²SCAN+rVV10.", "r²SCAN+rVV10": -0.12, "HSE06-D3(BJ)": -0.15, "rev-vdW-DF2": -0.01, "RPBE": 0.12, "ωB97M-V": -0.13}, {"member": "ScF₃(100) at its fivefold site", "note": "F* + SiCl₂(CH₃)₂ → Cl* + SiFCl(CH₃)₂.", "r²SCAN+rVV10": -0.43, "HSE06-D3(BJ)": -0.33, "rev-vdW-DF2": -0.29, "RPBE": -0.09, "ωB97M-V": -0.47}, {"member": "ScF₃(100) at its sixfold site", "note": "F* + SiCl₂(CH₃)₂ → Cl* + SiFCl(CH₃)₂. The surface after is in the lowest form that was found with the ligand on that atom, and not the path's own. Its own record lists a doubt.", "r²SCAN+rVV10": -0.43, "rev-vdW-DF2": -0.3, "RPBE": -0.09, "HSE06-D3(BJ)": -0.33, "ωB97M-V": -0.47}, {"member": "SnF₄(001)", "note": "F* + SiCl₂(CH₃)₂ → Cl* + SiFCl(CH₃)₂. Its own record lists a doubt.", "r²SCAN+rVV10": -0.77, "HSE06-D3(BJ)": -0.8, "rev-vdW-DF2": -0.76, "RPBE": -0.62, "ωB97M-V": -0.82}, {"member": "YF₃(010)", "note": "F* + SiCl₂(CH₃)₂ → Cl* + SiFCl(CH₃)₂. Its own record lists a doubt.", "r²SCAN+rVV10": -0.35, "HSE06-D3(BJ)": -0.37, "rev-vdW-DF2": -0.26, "RPBE": -0.1, "ωB97M-V": -0.37}, {"member": "ZnF₂(110)", "note": "F* + SiCl₂(CH₃)₂ → Cl* + SiFCl(CH₃)₂.", "r²SCAN+rVV10": -0.73, "HSE06-D3(BJ)": -0.67, "rev-vdW-DF2": -0.71, "RPBE": -0.49, "ωB97M-V": -0.75}, {"member": "ZnF₂(110) with one added ZnF₂ unit", "note": "F* + SiCl₂(CH₃)₂ → Cl* + SiFCl(CH₃)₂. The surface after is in the lowest form that was found with the ligand on that atom, and not the path's own. r²SCAN+rVV10 chose that product, and in RPBE the path's own is lower. Its own record lists a doubt.", "r²SCAN+rVV10": -0.88, "rev-vdW-DF2": -0.86, "RPBE": -0.74, "HSE06-D3(BJ)": -0.9, "ωB97M-V": -0.88}, {"member": "amorphous AlF₃", "note": "F* + SiCl₂(CH₃)₂ → Cl* + SiFCl(CH₃)₂. Its own record lists a doubt.", "r²SCAN+rVV10": -0.15, "HSE06-D3(BJ)": -0.14, "rev-vdW-DF2": -0.1, "RPBE": -0.08, "ωB97M-V": -0.16}, {"member": "amorphous AlOF", "note": "F* + SiCl₂(CH₃)₂ → Cl* + SiFCl(CH₃)₂. The surfaces before and after are each in the lowest form that was found with the ligand on that atom, and not the path's own. In that form, 1 of the surface's own O has changed site. That state's energy includes this, on which the methods can differ much. Any moves count from a rebuilt surface, 0.21 eV below the prepared one in r²SCAN+rVV10, in which the Al atom has 4 F and 2 O as neighbours. An O and an F have also traded sites about 5 Å from that atom, which gives 0.05 eV of that gain. Its own record lists a doubt.", "r²SCAN+rVV10": -0.19, "rev-vdW-DF2": -0.1, "RPBE": -0.01, "HSE06-D3(BJ)": -0.19, "ωB97M-V": -0.18}, {"member": "amorphous Al₂O₃ with 7.2 F per nm²", "note": "F* + SiCl₂(CH₃)₂ → Cl* + SiFCl(CH₃)₂. It's on the prepared surface, which can rebuild to a lower form. Its own record lists a doubt.", "r²SCAN+rVV10": -0.24, "HSE06-D3(BJ)": -0.25, "rev-vdW-DF2": -0.18, "RPBE": -0.12, "ωB97M-V": -0.25}, {"member": "amorphous GaF₃", "note": "F* + SiCl₂(CH₃)₂ → Cl* + SiFCl(CH₃)₂. Its own record lists a doubt.", "r²SCAN+rVV10": -0.83, "HSE06-D3(BJ)": -0.83, "rev-vdW-DF2": -0.81, "RPBE": -0.74, "ωB97M-V": -0.86}, {"member": "amorphous HfF₄", "note": "F* + SiCl₂(CH₃)₂ → Cl* + SiFCl(CH₃)₂. Its own record lists a doubt.", "r²SCAN+rVV10": -0.29, "HSE06-D3(BJ)": -0.27, "rev-vdW-DF2": -0.21, "RPBE": -0.07, "ωB97M-V": -0.28}, {"member": "amorphous HfOF₂", "note": "F* + SiCl₂(CH₃)₂ → Cl* + SiFCl(CH₃)₂. The surfaces before and after are each in the lowest form that was found with the ligand on that atom, and not the path's own. Any moves count from a rebuilt surface, 0.24 eV below the prepared one in r²SCAN+rVV10, in which the Hf atom has moved 2.1 Å and has 6 F and 1 O as neighbours. r²SCAN+rVV10 chose those forms, and in RPBE the path's own starting surface is lower, and in RPBE the path's own product is lower. Its own record lists a doubt.", "r²SCAN+rVV10": -0.23, "rev-vdW-DF2": -0.17, "RPBE": -0.1, "HSE06-D3(BJ)": -0.22, "ωB97M-V": -0.22}, {"member": "amorphous HfO₂ with 6.7 F per nm²", "note": "F* + SiCl₂(CH₃)₂ → Cl* + SiFCl(CH₃)₂. The whole face can rebuild to a lower form. The surfaces before and after are each in the lowest form that was found with the ligand on that atom, and not the path's own. Any moves count from a rebuilt surface, 0.21 eV below the prepared one in r²SCAN+rVV10, in which the Hf atom has 5 F and 1 O as neighbours. An O and an F beside that atom have traded sites. Its own record lists a doubt.", "r²SCAN+rVV10": -0.27, "rev-vdW-DF2": -0.25, "RPBE": -0.14, "HSE06-D3(BJ)": -0.34, "ωB97M-V": -0.27}, {"member": "amorphous SiO₂ with 4.1 F per nm²", "note": "F* + SiCl₂(CH₃)₂ → Cl* + SiFCl(CH₃)₂. It's on the prepared surface, which can rebuild to a lower form. Its own record lists a doubt.", "r²SCAN+rVV10": 0.1, "CCSD(T) on a cluster": 0.12, "HSE06-D3(BJ)": 0.1, "rev-vdW-DF2": 0.1, "RPBE": 0.11, "ωB97M-V": 0.09}, {"member": "amorphous ZrF₄", "note": "F* + SiCl₂(CH₃)₂ → Cl* + SiFCl(CH₃)₂. Its own record lists a doubt.", "r²SCAN+rVV10": -0.22, "HSE06-D3(BJ)": -0.19, "rev-vdW-DF2": -0.15, "RPBE": -0.06, "ωB97M-V": -0.18}, {"member": "fluorinated anatase TiO₂(101), with 10.3 F per nm²", "note": "F* + SiCl₂(CH₃)₂ → Cl* + SiFCl(CH₃)₂. Its own record lists a doubt.", "r²SCAN+rVV10": -0.26, "HSE06-D3(BJ)": -0.28, "rev-vdW-DF2": -0.24, "RPBE": -0.1}, {"member": "fluorinated bixbyite In₂O₃(111), with 3.4 F per nm²", "note": "F* + SiCl₂(CH₃)₂ → Cl* + SiFCl(CH₃)₂. Its own record lists a doubt. ", "r²SCAN+rVV10": -0.86, "HSE06-D3(BJ)": -0.95, "rev-vdW-DF2": -0.79, "RPBE": -0.59, "ωB97M-V": -0.88}, {"member": "fluorinated bixbyite Y₂O₃(111), with 3.1 F per nm²", "note": "No reliable value was found."}, {"member": "fluorinated monoclinic HfO₂(-111), with 18.3 F per nm²", "note": "F* + SiCl₂(CH₃)₂ → Cl* + SiFCl(CH₃)₂. It's on the prepared surface, which can rebuild to a lower form. The surface after is in the lowest form that was found with the ligand on that atom, and not the path's own. Its own record lists a doubt.", "r²SCAN+rVV10": -0.05, "rev-vdW-DF2": -0.01, "RPBE": 0.15, "HSE06-D3(BJ)": -0.09, "ωB97M-V": -0.08}, {"member": "fluorinated monoclinic ZrO₂(-111), with 18.0 F per nm²", "note": "F* + SiCl₂(CH₃)₂ → Cl* + SiFCl(CH₃)₂. It's on the prepared surface, which can rebuild to a lower form. The surface after is in the lowest form that was found with the ligand on that atom, and not the path's own. Its own record lists a doubt.", "r²SCAN+rVV10": -0.07, "rev-vdW-DF2": -0.03, "RPBE": 0.14, "HSE06-D3(BJ)": -0.1, "ωB97M-V": -0.06}, {"member": "fluorinated wurtzite ZnO(10-10), with 11.9 F per nm²", "note": "F* + SiCl₂(CH₃)₂ → Cl* + SiFCl(CH₃)₂. It's on the prepared surface, which can rebuild to a lower form. Its own record lists a doubt.", "r²SCAN+rVV10": -1.01, "HSE06-D3(BJ)": -1.02, "rev-vdW-DF2": -0.95, "RPBE": -0.83, "ωB97M-V": -0.99}, {"member": "fluorinated α-Al₂O₃(0001), with 10.2 F per nm²", "note": "F* + SiCl₂(CH₃)₂ → Cl* + SiFCl(CH₃)₂. It's on the prepared surface, which can rebuild to a lower form. Its own record lists a doubt.", "r²SCAN+rVV10": -0.27, "HSE06-D3(BJ)": -0.29, "rev-vdW-DF2": -0.22, "RPBE": -0.16, "ωB97M-V": -0.28}, {"member": "fluorinated α-Al₂O₃(0001), with 15.3 F per nm²", "note": "F* + SiCl₂(CH₃)₂ → Cl* + SiFCl(CH₃)₂. The surface after is in the lowest form that was found with the ligand on that atom, and not the path's own. Its own record lists a doubt.", "r²SCAN+rVV10": 0.68, "rev-vdW-DF2": 0.68, "RPBE": 0.89, "HSE06-D3(BJ)": 0.58, "ωB97M-V": 0.61}, {"member": "fluorinated β-Ga₂O₃(010), with 11.6 F per nm²", "note": "F* + SiCl₂(CH₃)₂ → Cl* + SiFCl(CH₃)₂. It's on the prepared surface, which can rebuild to a lower form. The surface after is in the lowest form that was found with the ligand on that atom, and not the path's own. Its own record lists a doubt.", "r²SCAN+rVV10": -0.86, "rev-vdW-DF2": -0.81, "RPBE": -0.63, "HSE06-D3(BJ)": -0.9, "ωB97M-V": -0.84}, {"member": "α-AlF₃(01-12) at its fivefold site", "note": "F* + SiCl₂(CH₃)₂ → Cl* + SiFCl(CH₃)₂. Once the gas had left, the ligand moved to another atom. A first search with the ligand held on the reacting atom put it 0.6 eV higher in r²SCAN+rVV10.", "r²SCAN+rVV10": -0.12, "HSE06-D3(BJ)": -0.12, "rev-vdW-DF2": -0.08, "RPBE": 0.01, "ωB97M-V": -0.14}, {"member": "α-AlF₃(01-12) at its sixfold site", "note": "F* + SiCl₂(CH₃)₂ → Cl* + SiFCl(CH₃)₂. The surface after is in the lowest form that was found with the ligand on that atom, and not the path's own. Its own record lists a doubt.", "r²SCAN+rVV10": -0.12, "rev-vdW-DF2": -0.08, "RPBE": 0.01, "HSE06-D3(BJ)": -0.12, "ωB97M-V": -0.14}, {"member": "α-AlF₃(01-12) with one added AlF₃ unit", "note": "F* + SiCl₂(CH₃)₂ → Cl* + SiFCl(CH₃)₂. Its own record lists a doubt.", "r²SCAN+rVV10": -0.16, "HSE06-D3(BJ)": -0.15, "rev-vdW-DF2": -0.11, "RPBE": -0.11, "ωB97M-V": -0.17}, {"member": "α-AlF₃(11-20)", "note": "F* + SiCl₂(CH₃)₂ → Cl* + SiFCl(CH₃)₂.", "r²SCAN+rVV10": -0.2, "HSE06-D3(BJ)": -0.19, "rev-vdW-DF2": -0.15, "RPBE": -0.03, "ωB97M-V": -0.21}, {"member": "α-cristobalite SiO₂(101) with 4.9 F per nm²", "note": "F* + SiCl₂(CH₃)₂ → Cl* + SiFCl(CH₃)₂.", "r²SCAN+rVV10": 0.07, "CCSD(T) on a cluster": 0.08, "HSE06-D3(BJ)": 0.05, "rev-vdW-DF2": 0.05, "RPBE": 0.11, "ωB97M-V": 0.05}, {"member": "β-PbF₂(111)", "note": "F* + SiCl₂(CH₃)₂ → Cl* + SiFCl(CH₃)₂. With a first anionic ligand this site rebuilds locally, which in three cases gained only 0.1 to 0.2 eV in r²SCAN+rVV10. The other methods probably differ mostly over that, and not over the exchange. The vacancy rebuilds likewise. It's on the prepared surface, which can rebuild to a lower form. Its own record lists a doubt.", "r²SCAN+rVV10": -0.95, "HSE06-D3(BJ)": -0.63, "rev-vdW-DF2": -0.31, "RPBE": 0.42, "ωB97M-V": -0.89}, {"member": "β-Si₃N₄(0001) with 6.0 F and 6.0 NH per nm²", "note": "F* + SiCl₂(CH₃)₂ → Cl* + SiFCl(CH₃)₂. Its own record lists a doubt.", "r²SCAN+rVV10": 0.19, "CCSD(T) on a cluster": 0.17, "HSE06-D3(BJ)": 0.11, "rev-vdW-DF2": 0.16, "RPBE": 0.29, "ωB97M-V": 0.15}, {"member": "β-ZrF₄(-111)", "note": "F* + SiCl₂(CH₃)₂ → Cl* + SiFCl(CH₃)₂. Its own record lists a doubt.", "r²SCAN+rVV10": -0.2, "HSE06-D3(BJ)": -0.18, "rev-vdW-DF2": -0.14, "RPBE": -0.06, "ωB97M-V": -0.16}, {"member": "β-ZrF₄(100)", "note": "F* + SiCl₂(CH₃)₂ → Cl* + SiFCl(CH₃)₂. The surface after is in the lowest form that was found with the ligand on that atom, and not the path's own. Its own record lists a doubt.", "r²SCAN+rVV10": -0.22, "rev-vdW-DF2": -0.15, "RPBE": -0.03, "HSE06-D3(BJ)": -0.2, "ωB97M-V": -0.18}, {"member": "β-ZrF₄(100) with one added ZrF₄ unit", "note": "F* + SiCl₂(CH₃)₂ → Cl* + SiFCl(CH₃)₂. The surfaces before and after are each in the lowest form that was found with the ligand on that atom, and not the path's own. Any moves count from a rebuilt surface, 0.06 eV below the prepared one in r²SCAN+rVV10, in which the Zr atom has 6 F as neighbours. r²SCAN+rVV10 chose those forms, and in rev-vdW-DF2, RPBE and HSE06-D3(BJ) the path's own starting surface is lower, and in RPBE the path's own product is lower. Its own record lists a doubt.", "r²SCAN+rVV10": -0.22, "rev-vdW-DF2": -0.15, "RPBE": -0.08, "HSE06-D3(BJ)": -0.19, "ωB97M-V": -0.18}], "agreement": {"margin": 0.03, "all methods but RPBE and CCSD(T) on a cluster": {"on_each_member's_sign": {"agree": 42, "disagree": 0, "too_close_to_tell": 3}, "on_each_pair's_order": {"agree": 822, "disagree": 26, "too_close_to_tell": 142}}, "all methods": {"on_each_member's_sign": {"agree": 35, "disagree": 5, "too_close_to_tell": 5}, "on_each_pair's_order": {"agree": 727, "disagree": 82, "too_close_to_tell": 181}}, "HSE06-D3(BJ) against r²SCAN+rVV10": {"on_each_member's_sign": {"agree": 45, "disagree": 0}, "on_each_pair's_order": {"agree": 852, "disagree": 20, "too_close_to_tell": 118}, "mean_difference": -0.004, "mean_absolute_difference_as_percent_of_the_mean_size": 9.1, "mean_absolute_difference_in_changes_between_members_as_percent_of_their_mean_size": 15.3}, "rev-vdW-DF2 against r²SCAN+rVV10": {"on_each_member's_sign": {"agree": 42, "disagree": 0, "too_close_to_tell": 3}, "on_each_pair's_order": {"agree": 866, "disagree": 12, "too_close_to_tell": 112}, "mean_difference": 0.0647, "mean_absolute_difference_as_percent_of_the_mean_size": 16.0, "mean_absolute_difference_in_changes_between_members_as_percent_of_their_mean_size": 17.2}, "ωB97M-V against r²SCAN+rVV10": {"on_each_member's_sign": {"agree": 44, "disagree": 0}, "on_each_pair's_order": {"agree": 837, "disagree": 0, "too_close_to_tell": 109}, "mean_difference": -0.0075, "mean_absolute_difference_as_percent_of_the_mean_size": 5.2, "mean_absolute_difference_in_changes_between_members_as_percent_of_their_mean_size": 7.6}, "RPBE against r²SCAN+rVV10": {"on_each_member's_sign": {"agree": 35, "disagree": 5, "too_close_to_tell": 5}, "on_each_pair's_order": {"agree": 761, "disagree": 64, "too_close_to_tell": 165}, "mean_difference": 0.196, "mean_absolute_difference_as_percent_of_the_mean_size": 46.8, "mean_absolute_difference_in_changes_between_members_as_percent_of_their_mean_size": 33.7}, "CCSD(T) on a cluster against r²SCAN+rVV10": {"on_each_member's_sign": {"agree": 3, "disagree": 0}, "on_each_pair's_order": {"agree": 2, "disagree": 0, "too_close_to_tell": 1}, "mean_difference": 0.00333, "mean_absolute_difference_as_percent_of_the_mean_size": 13.9, "mean_absolute_difference_in_changes_between_members_as_percent_of_their_mean_size": 33.3}}}]}